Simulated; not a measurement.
{"series": "N atoms in place of O in amorphous In–Zn oxide (In:Zn = 1:1)", "what_changes": "the site, named by the metals about the O that was taken out", "about": "These values are gathered from the members' own records, and the series may have further members that aren't given here. A pair of members is compared in the methods that have both. The methods disagree on it if two put it in opposite orders, each by more than any stated margin, and it's otherwise too close to tell if one is within that margin. Signs are counted likewise. A percentage is null where the mean size is within the margin. Agreement between methods doesn't show that they're right.", "quantities": [{"quantity": "the level (+1/−1) from the conduction edge, in eV", "methods_and_checks": ["Plane-wave PAW DFT in our DFT code, in periodic amorphous cells of about 72 metal atoms that a learned potential quenched and r²SCAN relaxed. r²SCAN found the structures, and the hybrids are single points there. DD-PBE0 has 1/ε∞ of exact exchange, and HISS is a double range-separated hybrid. Each site is an O that was chosen at random, apart from its cell's others. \"HSE06, relaxed\" is no single point, but has each structure converged again in HSE06. At each charge DFT relaxed starting structures about the site. Where a first round of those gave a form of the wanted sort, with an even number of electrons, a learned potential proposed more. The lowest form of that sort was taken, which needn't be the lowest in the cell. Where hops were searched, it then settled, step by step, into any lower minimum that it reaches with its charge kept, either over less than 0.2 eV or, if that minimum is no hop away, by a way no higher than its lowest hop. The film wasn't annealed about it. At −1 it's the ion N³⁻ at the chosen O's site, or within 2.5 Å of it. At 0 that N has one hole, and at +1 it's bonded to a neighbouring O, wherever the two then lie. A lone N with two holes, or one that is bonded to several O, wasn't searched. A single hole counts as trapped if two atoms have at least 0.45 of its spin in r²SCAN, by Hirshfeld's moments. r²SCAN tends to spread a hole, and to distort the film too little about it. It may find none where a hybrid would, and the hybrids' single points may bind one too weakly. That, or a missed form, would make the correlation energy U too low. A formation energy has the Fermi level at the same method's conduction edge, counts N from ½N₂ and O from ½O₂ at rest, and has Kumagai and Oba's correction for a charge's images. A level (q/q′) is the Fermi level at which those charges' lowest forms tie. Unless they say otherwise, levels are counted from the same method's conduction edge in the perfect cell, with its atoms at rest, so a positive one is in the band. The valence edge is that cell's highest filled level, and a level under it means that the holes would rather be in the band. Two charges' forms may lie at different places, and what is calculated from both then includes the energy of that move. A site that has no such form, as one that traps nothing, has no value. At 30 sites of ten such defects in three compositions, r²SCAN's search was repeated with up to twice the starts and other random shakes. Of their 55 forms, 51 kept their energy within 0.05 eV. The other four differed by 0.3 to 0.5 eV (20 to 35% of r²SCAN's mean gap), two each way, so a search can miss a lower form. In cells four times as large, relaxed again in r²SCAN at the lower cutoff and with no new search, 55 formation energies moved by 0.13 eV, and 39 levels by 0.12 (root mean squares; both about 9% of that gap). Those of charged added O, of two holes and of two trapped electrons moved by up to 0.5. At the same structures, 16 r²SCAN levels differed in VASP by 0.04 eV, and 47 formation energies by 0.08 (root mean squares; 3 and 6% of that gap). From each method's conduction edge, 27 two-electron levels of added O, and of N, F or Cl in an O's place, lay on average 0.60 eV higher in r²SCAN than in the RPA with G₀W₀'s edge, and 0.42 higher in HSE06 (20 and 14% of G₀W₀'s gap). DD-PBE0's and HISS's differed from the RPA's by 2 and 4% of it (root mean squares). No energy or level of this defect in an amorphous film was compared with a measurement, so those and their trends with composition are unchecked. In crystals, the enthalpies of making Zn₃N₂, GaN and InN from their metals' oxides and N₂, with O₂ given off, were compared with measured ones, at 298 K and with r²SCAN's harmonic modes. HSE06's were 8% too low (0.39 eV for each N; a root mean square), which misses our bar of 0.2 eV, DD-PBE0's 8%, r²SCAN's 6% and HISS's 3%. HSE06's changes between metals were off by 22% of the measured changes, within our bar of 50%. In crystalline ZnO, the (0/−1) level's depth under the conduction edge was compared with a measured optical threshold. HSE06's was 45% too shallow (0.95 eV), which misses our bar of 0.3 eV, r²SCAN's 72%, DD-PBE0's 30% and HISS's 27%, though a threshold can overstate a level's depth. There HSE06 puts most of the neutral form's hole on N, as is observed. The level's change between oxides is unchecked. HSE06's gap of amorphous InGaZnO₄ is 21% under measured ones, and DD-PBE0's and HISS's are 8 to 9% over."], "members": [{"member": "cell 1, site 74 (In2Zn)", "note": "Its charges' forms lie 2.2 Å apart.", "r²SCAN": -0.18, "HSE06": -0.31, "DD-PBE0": -0.6, "HISS": -0.68}, {"member": "cell 1, site 97 (In2Zn)", "r²SCAN": -0.13, "HSE06": -0.23, "DD-PBE0": -0.53, "HISS": -0.54, "HSE06, relaxed": -0.28}, {"member": "cell 2, site 135 (In4)", "r²SCAN": -0.26, "HSE06": -0.46, "DD-PBE0": -0.75, "HISS": -0.88, "HSE06, relaxed": -0.5}, {"member": "cell 2, site 93 (InZn3)", "note": "Its charges' forms lie 2.1 Å apart. One of its forms is shallow in r²SCAN.", "r²SCAN": -0.3, "HSE06": -0.39, "DD-PBE0": -0.69, "HISS": -0.67, "HSE06, relaxed": -0.44}, {"member": "cell 3, site 123 (InZn3)", "note": "Its charges' forms lie 2.1 Å apart.", "r²SCAN": -0.44, "HSE06": -0.57, "DD-PBE0": -0.86, "HISS": -0.93, "HSE06, relaxed": -0.59}, {"member": "cell 3, site 139 (In3Zn)", "note": "One of its forms is shallow in r²SCAN.", "r²SCAN": -0.41, "HSE06": -0.51, "DD-PBE0": -0.8, "HISS": -0.88}, {"member": "cell 4, site 126 (In4)", "r²SCAN": -0.52, "HSE06": -0.65, "DD-PBE0": -0.95, "HISS": -1.04}, {"member": "cell 4, site 161 (InZn3)", "note": "One of its forms is shallow in r²SCAN.", "r²SCAN": -0.03, "HSE06": -0.1, "DD-PBE0": -0.4, "HISS": -0.44, "HSE06, relaxed": -0.13}, {"member": "cell 5, site 105 (InZn2)", "r²SCAN": -0.29, "HSE06": -0.4, "DD-PBE0": -0.7, "HISS": -0.85}, {"member": "cell 5, site 97 (In2Zn2)", "note": "Its charges' forms lie 2.4 Å apart. One of its forms is shallow in r²SCAN.", "r²SCAN": -0.05, "HSE06": -0.22, "DD-PBE0": -0.52, "HISS": -0.7, "HSE06, relaxed": -0.28}, {"member": "cell 6, site 148 (In2Zn2)", "r²SCAN": -0.66, "HSE06": -0.94, "DD-PBE0": -1.24, "HISS": -1.52, "HSE06, relaxed": -0.96}, {"member": "cell 6, site 82 (In3)", "r²SCAN": -0.65, "HSE06": -0.88, "DD-PBE0": -1.17, "HISS": -1.44, "HSE06, relaxed": -0.9}, {"member": "cell 7, site 131 (In3Zn)", "r²SCAN": -0.44, "HSE06": -0.61, "DD-PBE0": -0.91, "HISS": -1.08, "HSE06, relaxed": -0.65}, {"member": "cell 7, site 147 (InZn2)", "r²SCAN": -0.33, "HSE06": -0.48, "DD-PBE0": -0.78, "HISS": -0.92}], "agreement": {"margin": 0.05, "all methods": {"on_each_member's_sign": {"agree": 12, "disagree": 0, "too_close_to_tell": 2}, "on_each_pair's_order": {"agree": 69, "disagree": 1, "too_close_to_tell": 21}}, "HSE06 against r²SCAN": {"on_each_member's_sign": {"agree": 12, "disagree": 0, "too_close_to_tell": 2}, "on_each_pair's_order": {"agree": 75, "disagree": 0, "too_close_to_tell": 16}, "mean_difference": -0.147, "mean_absolute_difference_as_percent_of_the_mean_size": 43.9, "mean_absolute_difference_in_changes_between_members_as_percent_of_their_mean_size": 28.1}, "DD-PBE0 against r²SCAN": {"on_each_member's_sign": {"agree": 12, "disagree": 0, "too_close_to_tell": 2}, "on_each_pair's_order": {"agree": 75, "disagree": 0, "too_close_to_tell": 16}, "mean_difference": -0.444, "mean_absolute_difference_as_percent_of_the_mean_size": 132.4, "mean_absolute_difference_in_changes_between_members_as_percent_of_their_mean_size": 27.8}, "HISS against r²SCAN": {"on_each_member's_sign": {"agree": 12, "disagree": 0, "too_close_to_tell": 2}, "on_each_pair's_order": {"agree": 69, "disagree": 1, "too_close_to_tell": 21}, "mean_difference": -0.563, "mean_absolute_difference_as_percent_of_the_mean_size": 168.0, "mean_absolute_difference_in_changes_between_members_as_percent_of_their_mean_size": 69.4}, "HSE06, relaxed against r²SCAN": {"on_each_member's_sign": {"agree": 7, "disagree": 0, "too_close_to_tell": 2}, "on_each_pair's_order": {"agree": 31, "disagree": 0, "too_close_to_tell": 5}, "mean_difference": -0.197, "mean_absolute_difference_as_percent_of_the_mean_size": 59.8, "mean_absolute_difference_in_changes_between_members_as_percent_of_their_mean_size": 27.1}}}, {"quantity": "the level (+1/0) from the conduction edge, in eV", "methods_and_checks": ["Plane-wave PAW DFT in our DFT code, in periodic amorphous cells of about 72 metal atoms that a learned potential quenched and r²SCAN relaxed. r²SCAN found the structures, and the hybrids are single points there. DD-PBE0 has 1/ε∞ of exact exchange, and HISS is a double range-separated hybrid. Each site is an O that was chosen at random, apart from its cell's others. \"HSE06, relaxed\" is no single point, but has each structure converged again in HSE06. At each charge DFT relaxed starting structures about the site. Where a first round of those gave a form of the wanted sort, with an even number of electrons, a learned potential proposed more. The lowest form of that sort was taken, which needn't be the lowest in the cell. Where hops were searched, it then settled, step by step, into any lower minimum that it reaches with its charge kept, either over less than 0.2 eV or, if that minimum is no hop away, by a way no higher than its lowest hop. The film wasn't annealed about it. At −1 it's the ion N³⁻ at the chosen O's site, or within 2.5 Å of it. At 0 that N has one hole, and at +1 it's bonded to a neighbouring O, wherever the two then lie. A lone N with two holes, or one that is bonded to several O, wasn't searched. A single hole counts as trapped if two atoms have at least 0.45 of its spin in r²SCAN, by Hirshfeld's moments. r²SCAN tends to spread a hole, and to distort the film too little about it. It may find none where a hybrid would, and the hybrids' single points may bind one too weakly. That, or a missed form, would make the correlation energy U too low. A formation energy has the Fermi level at the same method's conduction edge, counts N from ½N₂ and O from ½O₂ at rest, and has Kumagai and Oba's correction for a charge's images. A level (q/q′) is the Fermi level at which those charges' lowest forms tie. Unless they say otherwise, levels are counted from the same method's conduction edge in the perfect cell, with its atoms at rest, so a positive one is in the band. The valence edge is that cell's highest filled level, and a level under it means that the holes would rather be in the band. Two charges' forms may lie at different places, and what is calculated from both then includes the energy of that move. A site that has no such form, as one that traps nothing, has no value. At 30 sites of ten such defects in three compositions, r²SCAN's search was repeated with up to twice the starts and other random shakes. Of their 55 forms, 51 kept their energy within 0.05 eV. The other four differed by 0.3 to 0.5 eV (20 to 35% of r²SCAN's mean gap), two each way, so a search can miss a lower form. In cells four times as large, relaxed again in r²SCAN at the lower cutoff and with no new search, 55 formation energies moved by 0.13 eV, and 39 levels by 0.12 (root mean squares; both about 9% of that gap). Those of charged added O, of two holes and of two trapped electrons moved by up to 0.5. At the same structures, 16 r²SCAN levels differed in VASP by 0.04 eV, and 47 formation energies by 0.08 (root mean squares; 3 and 6% of that gap). From each method's conduction edge, 27 two-electron levels of added O, and of N, F or Cl in an O's place, lay on average 0.60 eV higher in r²SCAN than in the RPA with G₀W₀'s edge, and 0.42 higher in HSE06 (20 and 14% of G₀W₀'s gap). DD-PBE0's and HISS's differed from the RPA's by 2 and 4% of it (root mean squares). No energy or level of this defect in an amorphous film was compared with a measurement, so those and their trends with composition are unchecked. In crystals, the enthalpies of making Zn₃N₂, GaN and InN from their metals' oxides and N₂, with O₂ given off, were compared with measured ones, at 298 K and with r²SCAN's harmonic modes. HSE06's were 8% too low (0.39 eV for each N; a root mean square), which misses our bar of 0.2 eV, DD-PBE0's 8%, r²SCAN's 6% and HISS's 3%. HSE06's changes between metals were off by 22% of the measured changes, within our bar of 50%. In crystalline ZnO, the (0/−1) level's depth under the conduction edge was compared with a measured optical threshold. HSE06's was 45% too shallow (0.95 eV), which misses our bar of 0.3 eV, r²SCAN's 72%, DD-PBE0's 30% and HISS's 27%, though a threshold can overstate a level's depth. There HSE06 puts most of the neutral form's hole on N, as is observed. The level's change between oxides is unchecked. HSE06's gap of amorphous InGaZnO₄ is 21% under measured ones, and DD-PBE0's and HISS's are 8 to 9% over."], "members": [{"member": "cell 1, site 74 (In2Zn)", "note": "Its charges' forms lie 2.2 Å apart.", "r²SCAN": -0.47, "HSE06": -0.48, "DD-PBE0": -0.79, "HISS": -1.03}, {"member": "cell 1, site 97 (In2Zn)", "r²SCAN": 0.04, "HSE06": 0.06, "DD-PBE0": -0.25, "HISS": -0.38, "HSE06, relaxed": -0.07}, {"member": "cell 2, site 135 (In4)", "r²SCAN": 0.09, "HSE06": 0.04, "DD-PBE0": -0.26, "HISS": -0.46, "HSE06, relaxed": -0.03}, {"member": "cell 2, site 93 (InZn3)", "note": "Its charges' forms lie 2.1 Å apart.", "r²SCAN": -0.48, "HSE06": -0.32, "DD-PBE0": -0.62, "HISS": -0.55, "HSE06, relaxed": -0.36}, {"member": "cell 3, site 123 (InZn3)", "note": "Its charges' forms lie 2.1 Å apart.", "r²SCAN": -0.6, "HSE06": -0.47, "DD-PBE0": -0.76, "HISS": -0.8, "HSE06, relaxed": -0.5}, {"member": "cell 3, site 139 (In3Zn)", "note": "One of its forms is shallow in r²SCAN.", "r²SCAN": -0.5, "HSE06": -0.35, "DD-PBE0": -0.65, "HISS": -0.73}, {"member": "cell 4, site 126 (In4)", "r²SCAN": -0.62, "HSE06": -0.64, "DD-PBE0": -0.95, "HISS": -1.21}, {"member": "cell 4, site 161 (InZn3)", "r²SCAN": 0.02, "HSE06": 0.18, "DD-PBE0": -0.12, "HISS": -0.2, "HSE06, relaxed": 0.17}, {"member": "cell 5, site 105 (InZn2)", "r²SCAN": -0.6, "HSE06": -0.55, "DD-PBE0": -0.86, "HISS": -1.16, "HSE06, relaxed": -0.55}, {"member": "cell 5, site 97 (In2Zn2)", "note": "Its charges' forms lie 2.4 Å apart.", "r²SCAN": -0.21, "HSE06": -0.25, "DD-PBE0": -0.56, "HISS": -0.91, "HSE06, relaxed": -0.32}, {"member": "cell 6, site 148 (In2Zn2)", "r²SCAN": -0.78, "HSE06": -0.96, "DD-PBE0": -1.26, "HISS": -1.74, "HSE06, relaxed": -0.96}, {"member": "cell 6, site 82 (In3)", "r²SCAN": -1.15, "HSE06": -1.42, "DD-PBE0": -1.72, "HISS": -2.39, "HSE06, relaxed": -1.43}, {"member": "cell 7, site 131 (In3Zn)", "r²SCAN": -0.59, "HSE06": -0.63, "DD-PBE0": -0.93, "HISS": -1.29, "HSE06, relaxed": -0.65}, {"member": "cell 7, site 147 (InZn2)", "r²SCAN": -0.79, "HSE06": -0.81, "DD-PBE0": -1.12, "HISS": -1.48, "HSE06, relaxed": -0.85}], "agreement": {"margin": 0.05, "all methods": {"on_each_member's_sign": {"agree": 11, "disagree": 3}, "on_each_pair's_order": {"agree": 74, "disagree": 5, "too_close_to_tell": 12}}, "HSE06 against r²SCAN": {"on_each_member's_sign": {"agree": 11, "disagree": 0, "too_close_to_tell": 3}, "on_each_pair's_order": {"agree": 77, "disagree": 1, "too_close_to_tell": 13}, "mean_difference": 0.00286, "mean_absolute_difference_as_percent_of_the_mean_size": 18.7, "mean_absolute_difference_in_changes_between_members_as_percent_of_their_mean_size": 35.4}, "DD-PBE0 against r²SCAN": {"on_each_member's_sign": {"agree": 11, "disagree": 1, "too_close_to_tell": 2}, "on_each_pair's_order": {"agree": 77, "disagree": 1, "too_close_to_tell": 13}, "mean_difference": -0.301, "mean_absolute_difference_as_percent_of_the_mean_size": 60.7, "mean_absolute_difference_in_changes_between_members_as_percent_of_their_mean_size": 35.7}, "HISS against r²SCAN": {"on_each_member's_sign": {"agree": 11, "disagree": 1, "too_close_to_tell": 2}, "on_each_pair's_order": {"agree": 74, "disagree": 5, "too_close_to_tell": 12}, "mean_difference": -0.549, "mean_absolute_difference_as_percent_of_the_mean_size": 110.8, "mean_absolute_difference_in_changes_between_members_as_percent_of_their_mean_size": 89.6}, "HSE06, relaxed against r²SCAN": {"on_each_member's_sign": {"agree": 8, "disagree": 0, "too_close_to_tell": 3}, "on_each_pair's_order": {"agree": 47, "disagree": 1, "too_close_to_tell": 7}, "mean_difference": -0.0455, "mean_absolute_difference_as_percent_of_the_mean_size": 25.0, "mean_absolute_difference_in_changes_between_members_as_percent_of_their_mean_size": 34.2}}}, {"quantity": "the level (0/−1) from the conduction edge, in eV", "methods_and_checks": ["Plane-wave PAW DFT in our DFT code, in periodic amorphous cells of about 72 metal atoms that a learned potential quenched and r²SCAN relaxed. r²SCAN found the structures, and the hybrids are single points there. DD-PBE0 has 1/ε∞ of exact exchange, and HISS is a double range-separated hybrid. Each site is an O that was chosen at random, apart from its cell's others. \"HSE06, relaxed\" is no single point, but has each structure converged again in HSE06. At each charge DFT relaxed starting structures about the site. Where a first round of those gave a form of the wanted sort, with an even number of electrons, a learned potential proposed more. The lowest form of that sort was taken, which needn't be the lowest in the cell. Where hops were searched, it then settled, step by step, into any lower minimum that it reaches with its charge kept, either over less than 0.2 eV or, if that minimum is no hop away, by a way no higher than its lowest hop. The film wasn't annealed about it. At −1 it's the ion N³⁻ at the chosen O's site, or within 2.5 Å of it. At 0 that N has one hole, and at +1 it's bonded to a neighbouring O, wherever the two then lie. A lone N with two holes, or one that is bonded to several O, wasn't searched. A single hole counts as trapped if two atoms have at least 0.45 of its spin in r²SCAN, by Hirshfeld's moments. r²SCAN tends to spread a hole, and to distort the film too little about it. It may find none where a hybrid would, and the hybrids' single points may bind one too weakly. That, or a missed form, would make the correlation energy U too low. A formation energy has the Fermi level at the same method's conduction edge, counts N from ½N₂ and O from ½O₂ at rest, and has Kumagai and Oba's correction for a charge's images. A level (q/q′) is the Fermi level at which those charges' lowest forms tie. Unless they say otherwise, levels are counted from the same method's conduction edge in the perfect cell, with its atoms at rest, so a positive one is in the band. The valence edge is that cell's highest filled level, and a level under it means that the holes would rather be in the band. Two charges' forms may lie at different places, and what is calculated from both then includes the energy of that move. A site that has no such form, as one that traps nothing, has no value. At 30 sites of ten such defects in three compositions, r²SCAN's search was repeated with up to twice the starts and other random shakes. Of their 55 forms, 51 kept their energy within 0.05 eV. The other four differed by 0.3 to 0.5 eV (20 to 35% of r²SCAN's mean gap), two each way, so a search can miss a lower form. In cells four times as large, relaxed again in r²SCAN at the lower cutoff and with no new search, 55 formation energies moved by 0.13 eV, and 39 levels by 0.12 (root mean squares; both about 9% of that gap). Those of charged added O, of two holes and of two trapped electrons moved by up to 0.5. At the same structures, 16 r²SCAN levels differed in VASP by 0.04 eV, and 47 formation energies by 0.08 (root mean squares; 3 and 6% of that gap). From each method's conduction edge, 27 two-electron levels of added O, and of N, F or Cl in an O's place, lay on average 0.60 eV higher in r²SCAN than in the RPA with G₀W₀'s edge, and 0.42 higher in HSE06 (20 and 14% of G₀W₀'s gap). DD-PBE0's and HISS's differed from the RPA's by 2 and 4% of it (root mean squares). No energy or level of this defect in an amorphous film was compared with a measurement, so those and their trends with composition are unchecked. In crystals, the enthalpies of making Zn₃N₂, GaN and InN from their metals' oxides and N₂, with O₂ given off, were compared with measured ones, at 298 K and with r²SCAN's harmonic modes. HSE06's were 8% too low (0.39 eV for each N; a root mean square), which misses our bar of 0.2 eV, DD-PBE0's 8%, r²SCAN's 6% and HISS's 3%. HSE06's changes between metals were off by 22% of the measured changes, within our bar of 50%. In crystalline ZnO, the (0/−1) level's depth under the conduction edge was compared with a measured optical threshold. HSE06's was 45% too shallow (0.95 eV), which misses our bar of 0.3 eV, r²SCAN's 72%, DD-PBE0's 30% and HISS's 27%, though a threshold can overstate a level's depth. There HSE06 puts most of the neutral form's hole on N, as is observed. The level's change between oxides is unchecked. HSE06's gap of amorphous InGaZnO₄ is 21% under measured ones, and DD-PBE0's and HISS's are 8 to 9% over."], "members": [{"member": "cell 1, site 74 (In2Zn)", "r²SCAN": 0.11, "HSE06": -0.13, "DD-PBE0": -0.42, "HISS": -0.33}, {"member": "cell 1, site 97 (In2Zn)", "r²SCAN": -0.29, "HSE06": -0.53, "DD-PBE0": -0.82, "HISS": -0.7, "HSE06, relaxed": -0.5}, {"member": "cell 2, site 135 (In4)", "r²SCAN": -0.61, "HSE06": -0.95, "DD-PBE0": -1.25, "HISS": -1.3, "HSE06, relaxed": -0.97}, {"member": "cell 2, site 93 (InZn3)", "note": "One of its forms is shallow in r²SCAN.", "r²SCAN": -0.12, "HSE06": -0.47, "DD-PBE0": -0.77, "HISS": -0.79, "HSE06, relaxed": -0.51}, {"member": "cell 3, site 123 (InZn3)", "r²SCAN": -0.28, "HSE06": -0.67, "DD-PBE0": -0.97, "HISS": -1.07, "HSE06, relaxed": -0.69}, {"member": "cell 3, site 139 (In3Zn)", "r²SCAN": -0.31, "HSE06": -0.66, "DD-PBE0": -0.95, "HISS": -1.02}, {"member": "cell 4, site 126 (In4)", "r²SCAN": -0.43, "HSE06": -0.67, "DD-PBE0": -0.96, "HISS": -0.88, "HSE06, relaxed": -0.68}, {"member": "cell 4, site 161 (InZn3)", "note": "One of its forms is shallow in r²SCAN.", "r²SCAN": -0.07, "HSE06": -0.39, "DD-PBE0": -0.69, "HISS": -0.69, "HSE06, relaxed": -0.42}, {"member": "cell 5, site 105 (InZn2)", "r²SCAN": 0.03, "HSE06": -0.26, "DD-PBE0": -0.55, "HISS": -0.53}, {"member": "cell 5, site 97 (In2Zn2)", "note": "One of its forms is shallow in r²SCAN.", "r²SCAN": 0.11, "HSE06": -0.19, "DD-PBE0": -0.47, "HISS": -0.48, "HSE06, relaxed": -0.24}, {"member": "cell 6, site 148 (In2Zn2)", "r²SCAN": -0.53, "HSE06": -0.92, "DD-PBE0": -1.22, "HISS": -1.3, "HSE06, relaxed": -0.96}, {"member": "cell 6, site 82 (In3)", "r²SCAN": -0.14, "HSE06": -0.33, "DD-PBE0": -0.62, "HISS": -0.48, "HSE06, relaxed": -0.36}, {"member": "cell 7, site 131 (In3Zn)", "r²SCAN": -0.29, "HSE06": -0.6, "DD-PBE0": -0.89, "HISS": -0.88, "HSE06, relaxed": -0.65}, {"member": "cell 7, site 147 (InZn2)", "r²SCAN": 0.13, "HSE06": -0.15, "DD-PBE0": -0.43, "HISS": -0.36}], "agreement": {"margin": 0.05, "all methods": {"on_each_member's_sign": {"agree": 10, "disagree": 3, "too_close_to_tell": 1}, "on_each_pair's_order": {"agree": 70, "disagree": 4, "too_close_to_tell": 17}}, "HSE06 against r²SCAN": {"on_each_member's_sign": {"agree": 10, "disagree": 3, "too_close_to_tell": 1}, "on_each_pair's_order": {"agree": 76, "disagree": 1, "too_close_to_tell": 14}, "mean_difference": -0.302, "mean_absolute_difference_as_percent_of_the_mean_size": 122.6, "mean_absolute_difference_in_changes_between_members_as_percent_of_their_mean_size": 25.0}, "DD-PBE0 against r²SCAN": {"on_each_member's_sign": {"agree": 10, "disagree": 3, "too_close_to_tell": 1}, "on_each_pair's_order": {"agree": 75, "disagree": 1, "too_close_to_tell": 15}, "mean_difference": -0.594, "mean_absolute_difference_as_percent_of_the_mean_size": 241.2, "mean_absolute_difference_in_changes_between_members_as_percent_of_their_mean_size": 26.8}, "HISS against r²SCAN": {"on_each_member's_sign": {"agree": 10, "disagree": 3, "too_close_to_tell": 1}, "on_each_pair's_order": {"agree": 70, "disagree": 4, "too_close_to_tell": 17}, "mean_difference": -0.58, "mean_absolute_difference_as_percent_of_the_mean_size": 235.4, "mean_absolute_difference_in_changes_between_members_as_percent_of_their_mean_size": 58.5}, "HSE06, relaxed against r²SCAN": {"on_each_member's_sign": {"agree": 9, "disagree": 1}, "on_each_pair's_order": {"agree": 35, "disagree": 1, "too_close_to_tell": 9}, "mean_difference": -0.333, "mean_absolute_difference_as_percent_of_the_mean_size": 116.0, "mean_absolute_difference_in_changes_between_members_as_percent_of_their_mean_size": 34.6}}}, {"quantity": "the level (+1/−1) over the valence edge, in eV", "methods_and_checks": ["Plane-wave PAW DFT in our DFT code, in periodic amorphous cells of about 72 metal atoms that a learned potential quenched and r²SCAN relaxed. r²SCAN found the structures, and the hybrids are single points there. DD-PBE0 has 1/ε∞ of exact exchange, and HISS is a double range-separated hybrid. Each site is an O that was chosen at random, apart from its cell's others. \"HSE06, relaxed\" is no single point, but has each structure converged again in HSE06. At each charge DFT relaxed starting structures about the site. Where a first round of those gave a form of the wanted sort, with an even number of electrons, a learned potential proposed more. The lowest form of that sort was taken, which needn't be the lowest in the cell. Where hops were searched, it then settled, step by step, into any lower minimum that it reaches with its charge kept, either over less than 0.2 eV or, if that minimum is no hop away, by a way no higher than its lowest hop. The film wasn't annealed about it. At −1 it's the ion N³⁻ at the chosen O's site, or within 2.5 Å of it. At 0 that N has one hole, and at +1 it's bonded to a neighbouring O, wherever the two then lie. A lone N with two holes, or one that is bonded to several O, wasn't searched. A single hole counts as trapped if two atoms have at least 0.45 of its spin in r²SCAN, by Hirshfeld's moments. r²SCAN tends to spread a hole, and to distort the film too little about it. It may find none where a hybrid would, and the hybrids' single points may bind one too weakly. That, or a missed form, would make the correlation energy U too low. A formation energy has the Fermi level at the same method's conduction edge, counts N from ½N₂ and O from ½O₂ at rest, and has Kumagai and Oba's correction for a charge's images. A level (q/q′) is the Fermi level at which those charges' lowest forms tie. Unless they say otherwise, levels are counted from the same method's conduction edge in the perfect cell, with its atoms at rest, so a positive one is in the band. The valence edge is that cell's highest filled level, and a level under it means that the holes would rather be in the band. Two charges' forms may lie at different places, and what is calculated from both then includes the energy of that move. A site that has no such form, as one that traps nothing, has no value. At 30 sites of ten such defects in three compositions, r²SCAN's search was repeated with up to twice the starts and other random shakes. Of their 55 forms, 51 kept their energy within 0.05 eV. The other four differed by 0.3 to 0.5 eV (20 to 35% of r²SCAN's mean gap), two each way, so a search can miss a lower form. In cells four times as large, relaxed again in r²SCAN at the lower cutoff and with no new search, 55 formation energies moved by 0.13 eV, and 39 levels by 0.12 (root mean squares; both about 9% of that gap). Those of charged added O, of two holes and of two trapped electrons moved by up to 0.5. At the same structures, 16 r²SCAN levels differed in VASP by 0.04 eV, and 47 formation energies by 0.08 (root mean squares; 3 and 6% of that gap). From each method's conduction edge, 27 two-electron levels of added O, and of N, F or Cl in an O's place, lay on average 0.60 eV higher in r²SCAN than in the RPA with G₀W₀'s edge, and 0.42 higher in HSE06 (20 and 14% of G₀W₀'s gap). DD-PBE0's and HISS's differed from the RPA's by 2 and 4% of it (root mean squares). No energy or level of this defect in an amorphous film was compared with a measurement, so those and their trends with composition are unchecked. In crystals, the enthalpies of making Zn₃N₂, GaN and InN from their metals' oxides and N₂, with O₂ given off, were compared with measured ones, at 298 K and with r²SCAN's harmonic modes. HSE06's were 8% too low (0.39 eV for each N; a root mean square), which misses our bar of 0.2 eV, DD-PBE0's 8%, r²SCAN's 6% and HISS's 3%. HSE06's changes between metals were off by 22% of the measured changes, within our bar of 50%. In crystalline ZnO, the (0/−1) level's depth under the conduction edge was compared with a measured optical threshold. HSE06's was 45% too shallow (0.95 eV), which misses our bar of 0.3 eV, r²SCAN's 72%, DD-PBE0's 30% and HISS's 27%, though a threshold can overstate a level's depth. There HSE06 puts most of the neutral form's hole on N, as is observed. The level's change between oxides is unchecked. HSE06's gap of amorphous InGaZnO₄ is 21% under measured ones, and DD-PBE0's and HISS's are 8 to 9% over."], "members": [{"member": "cell 1, site 74 (In2Zn)", "note": "Its charges' forms lie 2.2 Å apart.", "r²SCAN": 0.83, "HSE06": 1.79, "DD-PBE0": 2.16, "HISS": 2.29}, {"member": "cell 1, site 97 (In2Zn)", "r²SCAN": 0.88, "HSE06": 1.86, "DD-PBE0": 2.23, "HISS": 2.43, "HSE06, relaxed": 1.89}, {"member": "cell 2, site 135 (In4)", "r²SCAN": 0.63, "HSE06": 1.54, "DD-PBE0": 1.91, "HISS": 2.01, "HSE06, relaxed": 1.54}, {"member": "cell 2, site 93 (InZn3)", "note": "Its charges' forms lie 2.1 Å apart. One of its forms is shallow in r²SCAN.", "r²SCAN": 0.59, "HSE06": 1.6, "DD-PBE0": 1.97, "HISS": 2.22, "HSE06, relaxed": 1.61}, {"member": "cell 3, site 123 (InZn3)", "note": "Its charges' forms lie 2.1 Å apart.", "r²SCAN": 0.39, "HSE06": 1.3, "DD-PBE0": 1.67, "HISS": 1.83, "HSE06, relaxed": 1.35}, {"member": "cell 3, site 139 (In3Zn)", "note": "One of its forms is shallow in r²SCAN.", "r²SCAN": 0.42, "HSE06": 1.36, "DD-PBE0": 1.73, "HISS": 1.88}, {"member": "cell 4, site 126 (In4)", "r²SCAN": 0.38, "HSE06": 1.28, "DD-PBE0": 1.65, "HISS": 1.8}, {"member": "cell 4, site 161 (InZn3)", "note": "One of its forms is shallow in r²SCAN.", "r²SCAN": 0.88, "HSE06": 1.83, "DD-PBE0": 2.2, "HISS": 2.4, "HSE06, relaxed": 1.88}, {"member": "cell 5, site 105 (InZn2)", "r²SCAN": 0.71, "HSE06": 1.67, "DD-PBE0": 2.03, "HISS": 2.11}, {"member": "cell 5, site 97 (In2Zn2)", "note": "Its charges' forms lie 2.4 Å apart. One of its forms is shallow in r²SCAN.", "r²SCAN": 0.94, "HSE06": 1.85, "DD-PBE0": 2.22, "HISS": 2.26, "HSE06, relaxed": 1.84}, {"member": "cell 6, site 148 (In2Zn2)", "r²SCAN": 0.22, "HSE06": 1.0, "DD-PBE0": 1.38, "HISS": 1.31, "HSE06, relaxed": 1.05}, {"member": "cell 6, site 82 (In3)", "r²SCAN": 0.23, "HSE06": 1.07, "DD-PBE0": 1.44, "HISS": 1.4, "HSE06, relaxed": 1.12}, {"member": "cell 7, site 131 (In3Zn)", "r²SCAN": 0.35, "HSE06": 1.27, "DD-PBE0": 1.64, "HISS": 1.67, "HSE06, relaxed": 1.31}, {"member": "cell 7, site 147 (InZn2)", "r²SCAN": 0.46, "HSE06": 1.41, "DD-PBE0": 1.78, "HISS": 1.84}], "agreement": {"margin": 0.05, "all methods": {"on_each_member's_sign": {"agree": 14, "disagree": 0}, "on_each_pair's_order": {"agree": 73, "disagree": 3, "too_close_to_tell": 15}}, "HSE06 against r²SCAN": {"on_each_member's_sign": {"agree": 14, "disagree": 0}, "on_each_pair's_order": {"agree": 78, "disagree": 0, "too_close_to_tell": 13}, "mean_difference": 0.923, "mean_absolute_difference_as_percent_of_the_mean_size": 163.3, "mean_absolute_difference_in_changes_between_members_as_percent_of_their_mean_size": 21.5}, "DD-PBE0 against r²SCAN": {"on_each_member's_sign": {"agree": 14, "disagree": 0}, "on_each_pair's_order": {"agree": 78, "disagree": 0, "too_close_to_tell": 13}, "mean_difference": 1.29, "mean_absolute_difference_as_percent_of_the_mean_size": 228.8, "mean_absolute_difference_in_changes_between_members_as_percent_of_their_mean_size": 20.8}, "HISS against r²SCAN": {"on_each_member's_sign": {"agree": 14, "disagree": 0}, "on_each_pair's_order": {"agree": 73, "disagree": 3, "too_close_to_tell": 15}, "mean_difference": 1.4, "mean_absolute_difference_as_percent_of_the_mean_size": 247.0, "mean_absolute_difference_in_changes_between_members_as_percent_of_their_mean_size": 54.4}, "HSE06, relaxed against r²SCAN": {"on_each_member's_sign": {"agree": 9, "disagree": 0}, "on_each_pair's_order": {"agree": 30, "disagree": 0, "too_close_to_tell": 6}, "mean_difference": 0.942, "mean_absolute_difference_as_percent_of_the_mean_size": 165.9, "mean_absolute_difference_in_changes_between_members_as_percent_of_their_mean_size": 22.3}}}, {"quantity": "the level (+1/0) over the valence edge, in eV", "methods_and_checks": ["Plane-wave PAW DFT in our DFT code, in periodic amorphous cells of about 72 metal atoms that a learned potential quenched and r²SCAN relaxed. r²SCAN found the structures, and the hybrids are single points there. DD-PBE0 has 1/ε∞ of exact exchange, and HISS is a double range-separated hybrid. Each site is an O that was chosen at random, apart from its cell's others. \"HSE06, relaxed\" is no single point, but has each structure converged again in HSE06. At each charge DFT relaxed starting structures about the site. Where a first round of those gave a form of the wanted sort, with an even number of electrons, a learned potential proposed more. The lowest form of that sort was taken, which needn't be the lowest in the cell. Where hops were searched, it then settled, step by step, into any lower minimum that it reaches with its charge kept, either over less than 0.2 eV or, if that minimum is no hop away, by a way no higher than its lowest hop. The film wasn't annealed about it. At −1 it's the ion N³⁻ at the chosen O's site, or within 2.5 Å of it. At 0 that N has one hole, and at +1 it's bonded to a neighbouring O, wherever the two then lie. A lone N with two holes, or one that is bonded to several O, wasn't searched. A single hole counts as trapped if two atoms have at least 0.45 of its spin in r²SCAN, by Hirshfeld's moments. r²SCAN tends to spread a hole, and to distort the film too little about it. It may find none where a hybrid would, and the hybrids' single points may bind one too weakly. That, or a missed form, would make the correlation energy U too low. A formation energy has the Fermi level at the same method's conduction edge, counts N from ½N₂ and O from ½O₂ at rest, and has Kumagai and Oba's correction for a charge's images. A level (q/q′) is the Fermi level at which those charges' lowest forms tie. Unless they say otherwise, levels are counted from the same method's conduction edge in the perfect cell, with its atoms at rest, so a positive one is in the band. The valence edge is that cell's highest filled level, and a level under it means that the holes would rather be in the band. Two charges' forms may lie at different places, and what is calculated from both then includes the energy of that move. A site that has no such form, as one that traps nothing, has no value. At 30 sites of ten such defects in three compositions, r²SCAN's search was repeated with up to twice the starts and other random shakes. Of their 55 forms, 51 kept their energy within 0.05 eV. The other four differed by 0.3 to 0.5 eV (20 to 35% of r²SCAN's mean gap), two each way, so a search can miss a lower form. In cells four times as large, relaxed again in r²SCAN at the lower cutoff and with no new search, 55 formation energies moved by 0.13 eV, and 39 levels by 0.12 (root mean squares; both about 9% of that gap). Those of charged added O, of two holes and of two trapped electrons moved by up to 0.5. At the same structures, 16 r²SCAN levels differed in VASP by 0.04 eV, and 47 formation energies by 0.08 (root mean squares; 3 and 6% of that gap). From each method's conduction edge, 27 two-electron levels of added O, and of N, F or Cl in an O's place, lay on average 0.60 eV higher in r²SCAN than in the RPA with G₀W₀'s edge, and 0.42 higher in HSE06 (20 and 14% of G₀W₀'s gap). DD-PBE0's and HISS's differed from the RPA's by 2 and 4% of it (root mean squares). No energy or level of this defect in an amorphous film was compared with a measurement, so those and their trends with composition are unchecked. In crystals, the enthalpies of making Zn₃N₂, GaN and InN from their metals' oxides and N₂, with O₂ given off, were compared with measured ones, at 298 K and with r²SCAN's harmonic modes. HSE06's were 8% too low (0.39 eV for each N; a root mean square), which misses our bar of 0.2 eV, DD-PBE0's 8%, r²SCAN's 6% and HISS's 3%. HSE06's changes between metals were off by 22% of the measured changes, within our bar of 50%. In crystalline ZnO, the (0/−1) level's depth under the conduction edge was compared with a measured optical threshold. HSE06's was 45% too shallow (0.95 eV), which misses our bar of 0.3 eV, r²SCAN's 72%, DD-PBE0's 30% and HISS's 27%, though a threshold can overstate a level's depth. There HSE06 puts most of the neutral form's hole on N, as is observed. The level's change between oxides is unchecked. HSE06's gap of amorphous InGaZnO₄ is 21% under measured ones, and DD-PBE0's and HISS's are 8 to 9% over."], "members": [{"member": "cell 1, site 74 (In2Zn)", "note": "Its charges' forms lie 2.2 Å apart.", "r²SCAN": 0.53, "HSE06": 1.61, "DD-PBE0": 1.97, "HISS": 1.94}, {"member": "cell 1, site 97 (In2Zn)", "r²SCAN": 1.04, "HSE06": 2.15, "DD-PBE0": 2.51, "HISS": 2.6, "HSE06, relaxed": 2.1}, {"member": "cell 2, site 135 (In4)", "r²SCAN": 0.98, "HSE06": 2.04, "DD-PBE0": 2.41, "HISS": 2.43, "HSE06, relaxed": 2.02}, {"member": "cell 2, site 93 (InZn3)", "note": "Its charges' forms lie 2.1 Å apart.", "r²SCAN": 0.41, "HSE06": 1.68, "DD-PBE0": 2.05, "HISS": 2.34, "HSE06, relaxed": 1.68}, {"member": "cell 3, site 123 (InZn3)", "note": "Its charges' forms lie 2.1 Å apart.", "r²SCAN": 0.23, "HSE06": 1.4, "DD-PBE0": 1.77, "HISS": 1.96, "HSE06, relaxed": 1.44}, {"member": "cell 3, site 139 (In3Zn)", "note": "One of its forms is shallow in r²SCAN.", "r²SCAN": 0.33, "HSE06": 1.51, "DD-PBE0": 1.88, "HISS": 2.03}, {"member": "cell 4, site 126 (In4)", "r²SCAN": 0.29, "HSE06": 1.29, "DD-PBE0": 1.66, "HISS": 1.64}, {"member": "cell 4, site 161 (InZn3)", "r²SCAN": 0.92, "HSE06": 2.12, "DD-PBE0": 2.49, "HISS": 2.65, "HSE06, relaxed": 2.17}, {"member": "cell 5, site 105 (InZn2)", "r²SCAN": 0.39, "HSE06": 1.52, "DD-PBE0": 1.88, "HISS": 1.79, "HSE06, relaxed": 1.57}, {"member": "cell 5, site 97 (In2Zn2)", "note": "Its charges' forms lie 2.4 Å apart.", "r²SCAN": 0.78, "HSE06": 1.81, "DD-PBE0": 2.18, "HISS": 2.05, "HSE06, relaxed": 1.8}, {"member": "cell 6, site 148 (In2Zn2)", "r²SCAN": 0.1, "HSE06": 0.99, "DD-PBE0": 1.36, "HISS": 1.09, "HSE06, relaxed": 1.05}, {"member": "cell 6, site 82 (In3)", "r²SCAN": -0.28, "HSE06": 0.52, "DD-PBE0": 0.89, "HISS": 0.44, "HSE06, relaxed": 0.58}, {"member": "cell 7, site 131 (In3Zn)", "r²SCAN": 0.2, "HSE06": 1.26, "DD-PBE0": 1.62, "HISS": 1.47, "HSE06, relaxed": 1.31}, {"member": "cell 7, site 147 (InZn2)", "r²SCAN": 0.0, "HSE06": 1.07, "DD-PBE0": 1.43, "HISS": 1.28, "HSE06, relaxed": 1.11}], "agreement": {"margin": 0.05, "all methods": {"on_each_member's_sign": {"agree": 12, "disagree": 1, "too_close_to_tell": 1}, "on_each_pair's_order": {"agree": 76, "disagree": 9, "too_close_to_tell": 6}}, "HSE06 against r²SCAN": {"on_each_member's_sign": {"agree": 12, "disagree": 1, "too_close_to_tell": 1}, "on_each_pair's_order": {"agree": 81, "disagree": 4, "too_close_to_tell": 6}, "mean_difference": 1.07, "mean_absolute_difference_as_percent_of_the_mean_size": 232.3, "mean_absolute_difference_in_changes_between_members_as_percent_of_their_mean_size": 30.6}, "DD-PBE0 against r²SCAN": {"on_each_member's_sign": {"agree": 12, "disagree": 1, "too_close_to_tell": 1}, "on_each_pair's_order": {"agree": 81, "disagree": 4, "too_close_to_tell": 6}, "mean_difference": 1.44, "mean_absolute_difference_as_percent_of_the_mean_size": 311.4, "mean_absolute_difference_in_changes_between_members_as_percent_of_their_mean_size": 30.5}, "HISS against r²SCAN": {"on_each_member's_sign": {"agree": 12, "disagree": 1, "too_close_to_tell": 1}, "on_each_pair's_order": {"agree": 77, "disagree": 8, "too_close_to_tell": 6}, "mean_difference": 1.41, "mean_absolute_difference_as_percent_of_the_mean_size": 305.4, "mean_absolute_difference_in_changes_between_members_as_percent_of_their_mean_size": 79.2}, "HSE06, relaxed against r²SCAN": {"on_each_member's_sign": {"agree": 9, "disagree": 1, "too_close_to_tell": 1}, "on_each_pair's_order": {"agree": 50, "disagree": 3, "too_close_to_tell": 2}, "mean_difference": 1.1, "mean_absolute_difference_as_percent_of_the_mean_size": 226.3, "mean_absolute_difference_in_changes_between_members_as_percent_of_their_mean_size": 29.0}}}, {"quantity": "the level (0/−1) over the valence edge, in eV", "methods_and_checks": ["Plane-wave PAW DFT in our DFT code, in periodic amorphous cells of about 72 metal atoms that a learned potential quenched and r²SCAN relaxed. r²SCAN found the structures, and the hybrids are single points there. DD-PBE0 has 1/ε∞ of exact exchange, and HISS is a double range-separated hybrid. Each site is an O that was chosen at random, apart from its cell's others. \"HSE06, relaxed\" is no single point, but has each structure converged again in HSE06. At each charge DFT relaxed starting structures about the site. Where a first round of those gave a form of the wanted sort, with an even number of electrons, a learned potential proposed more. The lowest form of that sort was taken, which needn't be the lowest in the cell. Where hops were searched, it then settled, step by step, into any lower minimum that it reaches with its charge kept, either over less than 0.2 eV or, if that minimum is no hop away, by a way no higher than its lowest hop. The film wasn't annealed about it. At −1 it's the ion N³⁻ at the chosen O's site, or within 2.5 Å of it. At 0 that N has one hole, and at +1 it's bonded to a neighbouring O, wherever the two then lie. A lone N with two holes, or one that is bonded to several O, wasn't searched. A single hole counts as trapped if two atoms have at least 0.45 of its spin in r²SCAN, by Hirshfeld's moments. r²SCAN tends to spread a hole, and to distort the film too little about it. It may find none where a hybrid would, and the hybrids' single points may bind one too weakly. That, or a missed form, would make the correlation energy U too low. A formation energy has the Fermi level at the same method's conduction edge, counts N from ½N₂ and O from ½O₂ at rest, and has Kumagai and Oba's correction for a charge's images. A level (q/q′) is the Fermi level at which those charges' lowest forms tie. Unless they say otherwise, levels are counted from the same method's conduction edge in the perfect cell, with its atoms at rest, so a positive one is in the band. The valence edge is that cell's highest filled level, and a level under it means that the holes would rather be in the band. Two charges' forms may lie at different places, and what is calculated from both then includes the energy of that move. A site that has no such form, as one that traps nothing, has no value. At 30 sites of ten such defects in three compositions, r²SCAN's search was repeated with up to twice the starts and other random shakes. Of their 55 forms, 51 kept their energy within 0.05 eV. The other four differed by 0.3 to 0.5 eV (20 to 35% of r²SCAN's mean gap), two each way, so a search can miss a lower form. In cells four times as large, relaxed again in r²SCAN at the lower cutoff and with no new search, 55 formation energies moved by 0.13 eV, and 39 levels by 0.12 (root mean squares; both about 9% of that gap). Those of charged added O, of two holes and of two trapped electrons moved by up to 0.5. At the same structures, 16 r²SCAN levels differed in VASP by 0.04 eV, and 47 formation energies by 0.08 (root mean squares; 3 and 6% of that gap). From each method's conduction edge, 27 two-electron levels of added O, and of N, F or Cl in an O's place, lay on average 0.60 eV higher in r²SCAN than in the RPA with G₀W₀'s edge, and 0.42 higher in HSE06 (20 and 14% of G₀W₀'s gap). DD-PBE0's and HISS's differed from the RPA's by 2 and 4% of it (root mean squares). No energy or level of this defect in an amorphous film was compared with a measurement, so those and their trends with composition are unchecked. In crystals, the enthalpies of making Zn₃N₂, GaN and InN from their metals' oxides and N₂, with O₂ given off, were compared with measured ones, at 298 K and with r²SCAN's harmonic modes. HSE06's were 8% too low (0.39 eV for each N; a root mean square), which misses our bar of 0.2 eV, DD-PBE0's 8%, r²SCAN's 6% and HISS's 3%. HSE06's changes between metals were off by 22% of the measured changes, within our bar of 50%. In crystalline ZnO, the (0/−1) level's depth under the conduction edge was compared with a measured optical threshold. HSE06's was 45% too shallow (0.95 eV), which misses our bar of 0.3 eV, r²SCAN's 72%, DD-PBE0's 30% and HISS's 27%, though a threshold can overstate a level's depth. There HSE06 puts most of the neutral form's hole on N, as is observed. The level's change between oxides is unchecked. HSE06's gap of amorphous InGaZnO₄ is 21% under measured ones, and DD-PBE0's and HISS's are 8 to 9% over."], "members": [{"member": "cell 1, site 74 (In2Zn)", "r²SCAN": 1.12, "HSE06": 1.96, "DD-PBE0": 2.34, "HISS": 2.65}, {"member": "cell 1, site 97 (In2Zn)", "r²SCAN": 0.71, "HSE06": 1.57, "DD-PBE0": 1.94, "HISS": 2.27, "HSE06, relaxed": 1.67}, {"member": "cell 2, site 135 (In4)", "r²SCAN": 0.28, "HSE06": 1.04, "DD-PBE0": 1.42, "HISS": 1.59, "HSE06, relaxed": 1.07}, {"member": "cell 2, site 93 (InZn3)", "note": "One of its forms is shallow in r²SCAN.", "r²SCAN": 0.77, "HSE06": 1.53, "DD-PBE0": 1.9, "HISS": 2.1, "HSE06, relaxed": 1.54}, {"member": "cell 3, site 123 (InZn3)", "r²SCAN": 0.56, "HSE06": 1.2, "DD-PBE0": 1.57, "HISS": 1.69, "HSE06, relaxed": 1.25}, {"member": "cell 3, site 139 (In3Zn)", "r²SCAN": 0.52, "HSE06": 1.21, "DD-PBE0": 1.58, "HISS": 1.73}, {"member": "cell 4, site 126 (In4)", "r²SCAN": 0.48, "HSE06": 1.27, "DD-PBE0": 1.65, "HISS": 1.97, "HSE06, relaxed": 1.33}, {"member": "cell 4, site 161 (InZn3)", "note": "One of its forms is shallow in r²SCAN.", "r²SCAN": 0.84, "HSE06": 1.54, "DD-PBE0": 1.92, "HISS": 2.16, "HSE06, relaxed": 1.59}, {"member": "cell 5, site 105 (InZn2)", "r²SCAN": 1.02, "HSE06": 1.81, "DD-PBE0": 2.19, "HISS": 2.42}, {"member": "cell 5, site 97 (In2Zn2)", "note": "One of its forms is shallow in r²SCAN.", "r²SCAN": 1.1, "HSE06": 1.88, "DD-PBE0": 2.26, "HISS": 2.47, "HSE06, relaxed": 1.88}, {"member": "cell 6, site 148 (In2Zn2)", "r²SCAN": 0.34, "HSE06": 1.02, "DD-PBE0": 1.4, "HISS": 1.53, "HSE06, relaxed": 1.05}, {"member": "cell 6, site 82 (In3)", "r²SCAN": 0.73, "HSE06": 1.61, "DD-PBE0": 1.99, "HISS": 2.35, "HSE06, relaxed": 1.65}, {"member": "cell 7, site 131 (In3Zn)", "r²SCAN": 0.5, "HSE06": 1.28, "DD-PBE0": 1.66, "HISS": 1.87, "HSE06, relaxed": 1.31}, {"member": "cell 7, site 147 (InZn2)", "r²SCAN": 0.92, "HSE06": 1.74, "DD-PBE0": 2.12, "HISS": 2.4}], "agreement": {"margin": 0.05, "all methods": {"on_each_member's_sign": {"agree": 14, "disagree": 0}, "on_each_pair's_order": {"agree": 74, "disagree": 6, "too_close_to_tell": 11}}, "HSE06 against r²SCAN": {"on_each_member's_sign": {"agree": 14, "disagree": 0}, "on_each_pair's_order": {"agree": 77, "disagree": 3, "too_close_to_tell": 11}, "mean_difference": 0.769, "mean_absolute_difference_as_percent_of_the_mean_size": 108.9, "mean_absolute_difference_in_changes_between_members_as_percent_of_their_mean_size": 25.7}, "DD-PBE0 against r²SCAN": {"on_each_member's_sign": {"agree": 14, "disagree": 0}, "on_each_pair's_order": {"agree": 77, "disagree": 3, "too_close_to_tell": 11}, "mean_difference": 1.15, "mean_absolute_difference_as_percent_of_the_mean_size": 162.3, "mean_absolute_difference_in_changes_between_members_as_percent_of_their_mean_size": 26.2}, "HISS against r²SCAN": {"on_each_member's_sign": {"agree": 14, "disagree": 0}, "on_each_pair's_order": {"agree": 75, "disagree": 6, "too_close_to_tell": 10}, "mean_difference": 1.38, "mean_absolute_difference_as_percent_of_the_mean_size": 195.2, "mean_absolute_difference_in_changes_between_members_as_percent_of_their_mean_size": 53.2}, "HSE06, relaxed against r²SCAN": {"on_each_member's_sign": {"agree": 10, "disagree": 0}, "on_each_pair's_order": {"agree": 35, "disagree": 5, "too_close_to_tell": 5}, "mean_difference": 0.803, "mean_absolute_difference_as_percent_of_the_mean_size": 127.3, "mean_absolute_difference_in_changes_between_members_as_percent_of_their_mean_size": 34.4}}}, {"quantity": "the correlation energy U, which is the second electron's level less the first's, in eV", "methods_and_checks": ["Plane-wave PAW DFT in our DFT code, in periodic amorphous cells of about 72 metal atoms that a learned potential quenched and r²SCAN relaxed. r²SCAN found the structures, and the hybrids are single points there. DD-PBE0 has 1/ε∞ of exact exchange, and HISS is a double range-separated hybrid. Each site is an O that was chosen at random, apart from its cell's others. \"HSE06, relaxed\" is no single point, but has each structure converged again in HSE06. At each charge DFT relaxed starting structures about the site. Where a first round of those gave a form of the wanted sort, with an even number of electrons, a learned potential proposed more. The lowest form of that sort was taken, which needn't be the lowest in the cell. Where hops were searched, it then settled, step by step, into any lower minimum that it reaches with its charge kept, either over less than 0.2 eV or, if that minimum is no hop away, by a way no higher than its lowest hop. The film wasn't annealed about it. At −1 it's the ion N³⁻ at the chosen O's site, or within 2.5 Å of it. At 0 that N has one hole, and at +1 it's bonded to a neighbouring O, wherever the two then lie. A lone N with two holes, or one that is bonded to several O, wasn't searched. A single hole counts as trapped if two atoms have at least 0.45 of its spin in r²SCAN, by Hirshfeld's moments. r²SCAN tends to spread a hole, and to distort the film too little about it. It may find none where a hybrid would, and the hybrids' single points may bind one too weakly. That, or a missed form, would make the correlation energy U too low. A formation energy has the Fermi level at the same method's conduction edge, counts N from ½N₂ and O from ½O₂ at rest, and has Kumagai and Oba's correction for a charge's images. A level (q/q′) is the Fermi level at which those charges' lowest forms tie. Unless they say otherwise, levels are counted from the same method's conduction edge in the perfect cell, with its atoms at rest, so a positive one is in the band. The valence edge is that cell's highest filled level, and a level under it means that the holes would rather be in the band. Two charges' forms may lie at different places, and what is calculated from both then includes the energy of that move. A site that has no such form, as one that traps nothing, has no value. At 30 sites of ten such defects in three compositions, r²SCAN's search was repeated with up to twice the starts and other random shakes. Of their 55 forms, 51 kept their energy within 0.05 eV. The other four differed by 0.3 to 0.5 eV (20 to 35% of r²SCAN's mean gap), two each way, so a search can miss a lower form. In cells four times as large, relaxed again in r²SCAN at the lower cutoff and with no new search, 55 formation energies moved by 0.13 eV, and 39 levels by 0.12 (root mean squares; both about 9% of that gap). Those of charged added O, of two holes and of two trapped electrons moved by up to 0.5. At the same structures, 16 r²SCAN levels differed in VASP by 0.04 eV, and 47 formation energies by 0.08 (root mean squares; 3 and 6% of that gap). From each method's conduction edge, 27 two-electron levels of added O, and of N, F or Cl in an O's place, lay on average 0.60 eV higher in r²SCAN than in the RPA with G₀W₀'s edge, and 0.42 higher in HSE06 (20 and 14% of G₀W₀'s gap). DD-PBE0's and HISS's differed from the RPA's by 2 and 4% of it (root mean squares). No energy or level of this defect in an amorphous film was compared with a measurement, so those and their trends with composition are unchecked. In crystals, the enthalpies of making Zn₃N₂, GaN and InN from their metals' oxides and N₂, with O₂ given off, were compared with measured ones, at 298 K and with r²SCAN's harmonic modes. HSE06's were 8% too low (0.39 eV for each N; a root mean square), which misses our bar of 0.2 eV, DD-PBE0's 8%, r²SCAN's 6% and HISS's 3%. HSE06's changes between metals were off by 22% of the measured changes, within our bar of 50%. In crystalline ZnO, the (0/−1) level's depth under the conduction edge was compared with a measured optical threshold. HSE06's was 45% too shallow (0.95 eV), which misses our bar of 0.3 eV, r²SCAN's 72%, DD-PBE0's 30% and HISS's 27%, though a threshold can overstate a level's depth. There HSE06 puts most of the neutral form's hole on N, as is observed. The level's change between oxides is unchecked. HSE06's gap of amorphous InGaZnO₄ is 21% under measured ones, and DD-PBE0's and HISS's are 8 to 9% over."], "members": [{"member": "cell 1, site 74 (In2Zn)", "note": "Its charges' forms lie up to 2.2 Å apart.", "r²SCAN": 0.58, "HSE06": 0.35, "DD-PBE0": 0.37, "HISS": 0.71}, {"member": "cell 1, site 97 (In2Zn)", "r²SCAN": -0.33, "HSE06": -0.58, "DD-PBE0": -0.57, "HISS": -0.32, "HSE06, relaxed": -0.43}, {"member": "cell 2, site 135 (In4)", "r²SCAN": -0.7, "HSE06": -0.99, "DD-PBE0": -0.99, "HISS": -0.84, "HSE06, relaxed": -0.95}, {"member": "cell 2, site 93 (InZn3)", "note": "Its charges' forms lie up to 2.1 Å apart. One of its forms is shallow in r²SCAN.", "r²SCAN": 0.36, "HSE06": -0.15, "DD-PBE0": -0.15, "HISS": -0.24, "HSE06, relaxed": -0.14}, {"member": "cell 3, site 123 (InZn3)", "note": "Its charges' forms lie up to 2.1 Å apart.", "r²SCAN": 0.33, "HSE06": -0.21, "DD-PBE0": -0.21, "HISS": -0.27, "HSE06, relaxed": -0.19}, {"member": "cell 3, site 139 (In3Zn)", "note": "One of its forms is shallow in r²SCAN.", "r²SCAN": 0.19, "HSE06": -0.31, "DD-PBE0": -0.3, "HISS": -0.29}, {"member": "cell 4, site 126 (In4)", "r²SCAN": 0.19, "HSE06": -0.02, "DD-PBE0": -0.01, "HISS": 0.33}, {"member": "cell 4, site 161 (InZn3)", "note": "One of its forms is shallow in r²SCAN.", "r²SCAN": -0.08, "HSE06": -0.58, "DD-PBE0": -0.57, "HISS": -0.49, "HSE06, relaxed": -0.59}, {"member": "cell 5, site 105 (InZn2)", "r²SCAN": 0.62, "HSE06": 0.29, "DD-PBE0": 0.31, "HISS": 0.63}, {"member": "cell 5, site 97 (In2Zn2)", "note": "Its charges' forms lie up to 2.4 Å apart. One of its forms is shallow in r²SCAN.", "r²SCAN": 0.32, "HSE06": 0.07, "DD-PBE0": 0.09, "HISS": 0.42, "HSE06, relaxed": 0.08}, {"member": "cell 6, site 148 (In2Zn2)", "r²SCAN": 0.24, "HSE06": 0.04, "DD-PBE0": 0.04, "HISS": 0.44, "HSE06, relaxed": 0.0}, {"member": "cell 6, site 82 (In3)", "r²SCAN": 1.01, "HSE06": 1.09, "DD-PBE0": 1.1, "HISS": 1.91, "HSE06, relaxed": 1.07}, {"member": "cell 7, site 131 (In3Zn)", "r²SCAN": 0.3, "HSE06": 0.03, "DD-PBE0": 0.04, "HISS": 0.4, "HSE06, relaxed": 0.0}, {"member": "cell 7, site 147 (InZn2)", "r²SCAN": 0.92, "HSE06": 0.67, "DD-PBE0": 0.69, "HISS": 1.12}], "agreement": {"margin": 0.05, "all methods": {"on_each_member's_sign": {"agree": 8, "disagree": 3, "too_close_to_tell": 3}, "on_each_pair's_order": {"agree": 69, "disagree": 6, "too_close_to_tell": 16}}, "HSE06 against r²SCAN": {"on_each_member's_sign": {"agree": 8, "disagree": 3, "too_close_to_tell": 3}, "on_each_pair's_order": {"agree": 73, "disagree": 5, "too_close_to_tell": 13}, "mean_difference": -0.304, "mean_absolute_difference_as_percent_of_the_mean_size": 71.5, "mean_absolute_difference_in_changes_between_members_as_percent_of_their_mean_size": 35.8}, "DD-PBE0 against r²SCAN": {"on_each_member's_sign": {"agree": 8, "disagree": 3, "too_close_to_tell": 3}, "on_each_pair's_order": {"agree": 73, "disagree": 5, "too_close_to_tell": 13}, "mean_difference": -0.294, "mean_absolute_difference_as_percent_of_the_mean_size": 69.5, "mean_absolute_difference_in_changes_between_members_as_percent_of_their_mean_size": 36.3}, "HISS against r²SCAN": {"on_each_member's_sign": {"agree": 11, "disagree": 3}, "on_each_pair's_order": {"agree": 70, "disagree": 6, "too_close_to_tell": 15}, "mean_difference": -0.0314, "mean_absolute_difference_as_percent_of_the_mean_size": 65.2, "mean_absolute_difference_in_changes_between_members_as_percent_of_their_mean_size": 86.6}, "HSE06, relaxed against r²SCAN": {"on_each_member's_sign": {"agree": 5, "disagree": 2, "too_close_to_tell": 2}, "on_each_pair's_order": {"agree": 26, "disagree": 4, "too_close_to_tell": 6}, "mean_difference": -0.289, "mean_absolute_difference_as_percent_of_the_mean_size": 74.1, "mean_absolute_difference_in_changes_between_members_as_percent_of_their_mean_size": 42.1}}}, {"quantity": "the formation energy at charge +1, in eV", "methods_and_checks": ["Plane-wave PAW DFT in our DFT code, in periodic amorphous cells of about 72 metal atoms that a learned potential quenched and r²SCAN relaxed. r²SCAN found the structures, and the hybrids are single points there. DD-PBE0 has 1/ε∞ of exact exchange, and HISS is a double range-separated hybrid. Each site is an O that was chosen at random, apart from its cell's others. \"HSE06, relaxed\" is no single point, but has each structure converged again in HSE06. At each charge DFT relaxed starting structures about the site. Where a first round of those gave a form of the wanted sort, with an even number of electrons, a learned potential proposed more. The lowest form of that sort was taken, which needn't be the lowest in the cell. Where hops were searched, it then settled, step by step, into any lower minimum that it reaches with its charge kept, either over less than 0.2 eV or, if that minimum is no hop away, by a way no higher than its lowest hop. The film wasn't annealed about it. At −1 it's the ion N³⁻ at the chosen O's site, or within 2.5 Å of it. At 0 that N has one hole, and at +1 it's bonded to a neighbouring O, wherever the two then lie. A lone N with two holes, or one that is bonded to several O, wasn't searched. A single hole counts as trapped if two atoms have at least 0.45 of its spin in r²SCAN, by Hirshfeld's moments. r²SCAN tends to spread a hole, and to distort the film too little about it. It may find none where a hybrid would, and the hybrids' single points may bind one too weakly. That, or a missed form, would make the correlation energy U too low. A formation energy has the Fermi level at the same method's conduction edge, counts N from ½N₂ and O from ½O₂ at rest, and has Kumagai and Oba's correction for a charge's images. A level (q/q′) is the Fermi level at which those charges' lowest forms tie. Unless they say otherwise, levels are counted from the same method's conduction edge in the perfect cell, with its atoms at rest, so a positive one is in the band. The valence edge is that cell's highest filled level, and a level under it means that the holes would rather be in the band. Two charges' forms may lie at different places, and what is calculated from both then includes the energy of that move. A site that has no such form, as one that traps nothing, has no value. At 30 sites of ten such defects in three compositions, r²SCAN's search was repeated with up to twice the starts and other random shakes. Of their 55 forms, 51 kept their energy within 0.05 eV. The other four differed by 0.3 to 0.5 eV (20 to 35% of r²SCAN's mean gap), two each way, so a search can miss a lower form. In cells four times as large, relaxed again in r²SCAN at the lower cutoff and with no new search, 55 formation energies moved by 0.13 eV, and 39 levels by 0.12 (root mean squares; both about 9% of that gap). Those of charged added O, of two holes and of two trapped electrons moved by up to 0.5. At the same structures, 16 r²SCAN levels differed in VASP by 0.04 eV, and 47 formation energies by 0.08 (root mean squares; 3 and 6% of that gap). From each method's conduction edge, 27 two-electron levels of added O, and of N, F or Cl in an O's place, lay on average 0.60 eV higher in r²SCAN than in the RPA with G₀W₀'s edge, and 0.42 higher in HSE06 (20 and 14% of G₀W₀'s gap). DD-PBE0's and HISS's differed from the RPA's by 2 and 4% of it (root mean squares). No energy or level of this defect in an amorphous film was compared with a measurement, so those and their trends with composition are unchecked. In crystals, the enthalpies of making Zn₃N₂, GaN and InN from their metals' oxides and N₂, with O₂ given off, were compared with measured ones, at 298 K and with r²SCAN's harmonic modes. HSE06's were 8% too low (0.39 eV for each N; a root mean square), which misses our bar of 0.2 eV, DD-PBE0's 8%, r²SCAN's 6% and HISS's 3%. HSE06's changes between metals were off by 22% of the measured changes, within our bar of 50%. In crystalline ZnO, the (0/−1) level's depth under the conduction edge was compared with a measured optical threshold. HSE06's was 45% too shallow (0.95 eV), which misses our bar of 0.3 eV, r²SCAN's 72%, DD-PBE0's 30% and HISS's 27%, though a threshold can overstate a level's depth. There HSE06 puts most of the neutral form's hole on N, as is observed. The level's change between oxides is unchecked. HSE06's gap of amorphous InGaZnO₄ is 21% under measured ones, and DD-PBE0's and HISS's are 8 to 9% over."], "members": [{"member": "cell 1, site 74 (In2Zn)", "r²SCAN": 4.97, "HSE06": 5.05, "DD-PBE0": 5.36, "HISS": 5.66, "HSE06, relaxed": 5.08}, {"member": "cell 1, site 97 (In2Zn)", "r²SCAN": 4.5, "HSE06": 4.53, "DD-PBE0": 4.84, "HISS": 5.01, "HSE06, relaxed": 4.59}, {"member": "cell 2, site 135 (In4)", "r²SCAN": 4.87, "HSE06": 4.98, "DD-PBE0": 5.29, "HISS": 5.61, "HSE06, relaxed": 5.03}, {"member": "cell 2, site 93 (InZn3)", "r²SCAN": 5.11, "HSE06": 5.14, "DD-PBE0": 5.45, "HISS": 5.58, "HSE06, relaxed": 5.18}, {"member": "cell 3, site 123 (InZn3)", "r²SCAN": 5.17, "HSE06": 5.27, "DD-PBE0": 5.57, "HISS": 5.8, "HSE06, relaxed": 5.29}, {"member": "cell 3, site 139 (In3Zn)", "note": "One of its forms is shallow in r²SCAN.", "r²SCAN": 5.47, "HSE06": 5.44, "DD-PBE0": 5.75, "HISS": 5.99, "HSE06, relaxed": 5.46}, {"member": "cell 4, site 126 (In4)", "r²SCAN": 5.79, "HSE06": 5.83, "DD-PBE0": 6.14, "HISS": 6.46}, {"member": "cell 4, site 161 (InZn3)", "r²SCAN": 4.51, "HSE06": 4.52, "DD-PBE0": 4.83, "HISS": 5.03, "HSE06, relaxed": 4.53}, {"member": "cell 5, site 105 (InZn2)", "r²SCAN": 4.89, "HSE06": 4.95, "DD-PBE0": 5.26, "HISS": 5.62, "HSE06, relaxed": 4.95}, {"member": "cell 5, site 97 (In2Zn2)", "r²SCAN": 4.72, "HSE06": 4.83, "DD-PBE0": 5.14, "HISS": 5.55, "HSE06, relaxed": 4.9}, {"member": "cell 6, site 148 (In2Zn2)", "r²SCAN": 5.58, "HSE06": 5.89, "DD-PBE0": 6.2, "HISS": 6.85, "HSE06, relaxed": 5.88}, {"member": "cell 6, site 82 (In3)", "r²SCAN": 5.6, "HSE06": 5.88, "DD-PBE0": 6.19, "HISS": 6.91, "HSE06, relaxed": 5.89}, {"member": "cell 7, site 131 (In3Zn)", "r²SCAN": 5.16, "HSE06": 5.27, "DD-PBE0": 5.57, "HISS": 6.01, "HSE06, relaxed": 5.29}, {"member": "cell 7, site 147 (InZn2)", "r²SCAN": 4.99, "HSE06": 5.14, "DD-PBE0": 5.45, "HISS": 5.87, "HSE06, relaxed": 5.17}], "agreement": {"margin": 0.05, "all methods": {"on_each_member's_sign": {"agree": 14, "disagree": 0}, "on_each_pair's_order": {"agree": 73, "disagree": 5, "too_close_to_tell": 13}}, "HSE06 against r²SCAN": {"on_each_member's_sign": {"agree": 14, "disagree": 0}, "on_each_pair's_order": {"agree": 82, "disagree": 1, "too_close_to_tell": 8}, "mean_difference": 0.0993, "mean_absolute_difference_as_percent_of_the_mean_size": 2.0, "mean_absolute_difference_in_changes_between_members_as_percent_of_their_mean_size": 22.3}, "DD-PBE0 against r²SCAN": {"on_each_member's_sign": {"agree": 14, "disagree": 0}, "on_each_pair's_order": {"agree": 82, "disagree": 1, "too_close_to_tell": 8}, "mean_difference": 0.408, "mean_absolute_difference_as_percent_of_the_mean_size": 8.0, "mean_absolute_difference_in_changes_between_members_as_percent_of_their_mean_size": 22.2}, "HISS against r²SCAN": {"on_each_member's_sign": {"agree": 14, "disagree": 0}, "on_each_pair's_order": {"agree": 74, "disagree": 5, "too_close_to_tell": 12}, "mean_difference": 0.759, "mean_absolute_difference_as_percent_of_the_mean_size": 14.9, "mean_absolute_difference_in_changes_between_members_as_percent_of_their_mean_size": 60.9}, "HSE06, relaxed against r²SCAN": {"on_each_member's_sign": {"agree": 13, "disagree": 0}, "on_each_pair's_order": {"agree": 69, "disagree": 0, "too_close_to_tell": 9}, "mean_difference": 0.131, "mean_absolute_difference_as_percent_of_the_mean_size": 2.6, "mean_absolute_difference_in_changes_between_members_as_percent_of_their_mean_size": 25.3}}}, {"quantity": "the formation energy at charge 0, in eV", "methods_and_checks": ["Plane-wave PAW DFT in our DFT code, in periodic amorphous cells of about 72 metal atoms that a learned potential quenched and r²SCAN relaxed. r²SCAN found the structures, and the hybrids are single points there. DD-PBE0 has 1/ε∞ of exact exchange, and HISS is a double range-separated hybrid. Each site is an O that was chosen at random, apart from its cell's others. \"HSE06, relaxed\" is no single point, but has each structure converged again in HSE06. At each charge DFT relaxed starting structures about the site. Where a first round of those gave a form of the wanted sort, with an even number of electrons, a learned potential proposed more. The lowest form of that sort was taken, which needn't be the lowest in the cell. Where hops were searched, it then settled, step by step, into any lower minimum that it reaches with its charge kept, either over less than 0.2 eV or, if that minimum is no hop away, by a way no higher than its lowest hop. The film wasn't annealed about it. At −1 it's the ion N³⁻ at the chosen O's site, or within 2.5 Å of it. At 0 that N has one hole, and at +1 it's bonded to a neighbouring O, wherever the two then lie. A lone N with two holes, or one that is bonded to several O, wasn't searched. A single hole counts as trapped if two atoms have at least 0.45 of its spin in r²SCAN, by Hirshfeld's moments. r²SCAN tends to spread a hole, and to distort the film too little about it. It may find none where a hybrid would, and the hybrids' single points may bind one too weakly. That, or a missed form, would make the correlation energy U too low. A formation energy has the Fermi level at the same method's conduction edge, counts N from ½N₂ and O from ½O₂ at rest, and has Kumagai and Oba's correction for a charge's images. A level (q/q′) is the Fermi level at which those charges' lowest forms tie. Unless they say otherwise, levels are counted from the same method's conduction edge in the perfect cell, with its atoms at rest, so a positive one is in the band. The valence edge is that cell's highest filled level, and a level under it means that the holes would rather be in the band. Two charges' forms may lie at different places, and what is calculated from both then includes the energy of that move. A site that has no such form, as one that traps nothing, has no value. At 30 sites of ten such defects in three compositions, r²SCAN's search was repeated with up to twice the starts and other random shakes. Of their 55 forms, 51 kept their energy within 0.05 eV. The other four differed by 0.3 to 0.5 eV (20 to 35% of r²SCAN's mean gap), two each way, so a search can miss a lower form. In cells four times as large, relaxed again in r²SCAN at the lower cutoff and with no new search, 55 formation energies moved by 0.13 eV, and 39 levels by 0.12 (root mean squares; both about 9% of that gap). Those of charged added O, of two holes and of two trapped electrons moved by up to 0.5. At the same structures, 16 r²SCAN levels differed in VASP by 0.04 eV, and 47 formation energies by 0.08 (root mean squares; 3 and 6% of that gap). From each method's conduction edge, 27 two-electron levels of added O, and of N, F or Cl in an O's place, lay on average 0.60 eV higher in r²SCAN than in the RPA with G₀W₀'s edge, and 0.42 higher in HSE06 (20 and 14% of G₀W₀'s gap). DD-PBE0's and HISS's differed from the RPA's by 2 and 4% of it (root mean squares). No energy or level of this defect in an amorphous film was compared with a measurement, so those and their trends with composition are unchecked. In crystals, the enthalpies of making Zn₃N₂, GaN and InN from their metals' oxides and N₂, with O₂ given off, were compared with measured ones, at 298 K and with r²SCAN's harmonic modes. HSE06's were 8% too low (0.39 eV for each N; a root mean square), which misses our bar of 0.2 eV, DD-PBE0's 8%, r²SCAN's 6% and HISS's 3%. HSE06's changes between metals were off by 22% of the measured changes, within our bar of 50%. In crystalline ZnO, the (0/−1) level's depth under the conduction edge was compared with a measured optical threshold. HSE06's was 45% too shallow (0.95 eV), which misses our bar of 0.3 eV, r²SCAN's 72%, DD-PBE0's 30% and HISS's 27%, though a threshold can overstate a level's depth. There HSE06 puts most of the neutral form's hole on N, as is observed. The level's change between oxides is unchecked. HSE06's gap of amorphous InGaZnO₄ is 21% under measured ones, and DD-PBE0's and HISS's are 8 to 9% over."], "members": [{"member": "cell 1, site 74 (In2Zn)", "r²SCAN": 4.5, "HSE06": 4.57, "DD-PBE0": 4.57, "HISS": 4.63}, {"member": "cell 1, site 97 (In2Zn)", "r²SCAN": 4.54, "HSE06": 4.59, "DD-PBE0": 4.59, "HISS": 4.63, "HSE06, relaxed": 4.52}, {"member": "cell 2, site 135 (In4)", "r²SCAN": 4.96, "HSE06": 5.02, "DD-PBE0": 5.03, "HISS": 5.15, "HSE06, relaxed": 5.0}, {"member": "cell 2, site 93 (InZn3)", "r²SCAN": 4.63, "HSE06": 4.83, "DD-PBE0": 4.84, "HISS": 5.03, "HSE06, relaxed": 4.82}, {"member": "cell 3, site 123 (InZn3)", "r²SCAN": 4.57, "HSE06": 4.81, "DD-PBE0": 4.81, "HISS": 5.0, "HSE06, relaxed": 4.79}, {"member": "cell 3, site 139 (In3Zn)", "r²SCAN": 4.97, "HSE06": 5.09, "DD-PBE0": 5.1, "HISS": 5.26}, {"member": "cell 4, site 126 (In4)", "note": "Its own metals are In3.", "r²SCAN": 5.17, "HSE06": 5.19, "DD-PBE0": 5.2, "HISS": 5.25, "HSE06, relaxed": 5.17}, {"member": "cell 4, site 161 (InZn3)", "r²SCAN": 4.53, "HSE06": 4.71, "DD-PBE0": 4.72, "HISS": 4.83, "HSE06, relaxed": 4.69}, {"member": "cell 5, site 105 (InZn2)", "r²SCAN": 4.29, "HSE06": 4.4, "DD-PBE0": 4.41, "HISS": 4.45, "HSE06, relaxed": 4.4}, {"member": "cell 5, site 97 (In2Zn2)", "note": "Its own metals are In2Zn.", "r²SCAN": 4.51, "HSE06": 4.58, "DD-PBE0": 4.58, "HISS": 4.64, "HSE06, relaxed": 4.58}, {"member": "cell 6, site 148 (In2Zn2)", "r²SCAN": 4.81, "HSE06": 4.93, "DD-PBE0": 4.94, "HISS": 5.1, "HSE06, relaxed": 4.92}, {"member": "cell 6, site 82 (In3)", "r²SCAN": 4.45, "HSE06": 4.46, "DD-PBE0": 4.47, "HISS": 4.51, "HSE06, relaxed": 4.46}, {"member": "cell 7, site 131 (In3Zn)", "r²SCAN": 4.58, "HSE06": 4.64, "DD-PBE0": 4.64, "HISS": 4.72, "HSE06, relaxed": 4.64}, {"member": "cell 7, site 147 (InZn2)", "r²SCAN": 4.21, "HSE06": 4.32, "DD-PBE0": 4.33, "HISS": 4.4, "HSE06, relaxed": 4.32}], "agreement": {"margin": 0.05, "all methods": {"on_each_member's_sign": {"agree": 14, "disagree": 0}, "on_each_pair's_order": {"agree": 73, "disagree": 0, "too_close_to_tell": 18}}, "HSE06 against r²SCAN": {"on_each_member's_sign": {"agree": 14, "disagree": 0}, "on_each_pair's_order": {"agree": 76, "disagree": 0, "too_close_to_tell": 15}, "mean_difference": 0.101, "mean_absolute_difference_as_percent_of_the_mean_size": 2.2, "mean_absolute_difference_in_changes_between_members_as_percent_of_their_mean_size": 25.5}, "DD-PBE0 against r²SCAN": {"on_each_member's_sign": {"agree": 14, "disagree": 0}, "on_each_pair's_order": {"agree": 76, "disagree": 0, "too_close_to_tell": 15}, "mean_difference": 0.108, "mean_absolute_difference_as_percent_of_the_mean_size": 2.3, "mean_absolute_difference_in_changes_between_members_as_percent_of_their_mean_size": 25.8}, "HISS against r²SCAN": {"on_each_member's_sign": {"agree": 14, "disagree": 0}, "on_each_pair's_order": {"agree": 73, "disagree": 0, "too_close_to_tell": 18}, "mean_difference": 0.206, "mean_absolute_difference_as_percent_of_the_mean_size": 4.4, "mean_absolute_difference_in_changes_between_members_as_percent_of_their_mean_size": 44.8}, "HSE06, relaxed against r²SCAN": {"on_each_member's_sign": {"agree": 12, "disagree": 0}, "on_each_pair's_order": {"agree": 56, "disagree": 0, "too_close_to_tell": 10}, "mean_difference": 0.0883, "mean_absolute_difference_as_percent_of_the_mean_size": 2.0, "mean_absolute_difference_in_changes_between_members_as_percent_of_their_mean_size": 29.9}}}, {"quantity": "the formation energy at charge −1, in eV", "methods_and_checks": ["Plane-wave PAW DFT in our DFT code, in periodic amorphous cells of about 72 metal atoms that a learned potential quenched and r²SCAN relaxed. r²SCAN found the structures, and the hybrids are single points there. DD-PBE0 has 1/ε∞ of exact exchange, and HISS is a double range-separated hybrid. Each site is an O that was chosen at random, apart from its cell's others. \"HSE06, relaxed\" is no single point, but has each structure converged again in HSE06. At each charge DFT relaxed starting structures about the site. Where a first round of those gave a form of the wanted sort, with an even number of electrons, a learned potential proposed more. The lowest form of that sort was taken, which needn't be the lowest in the cell. Where hops were searched, it then settled, step by step, into any lower minimum that it reaches with its charge kept, either over less than 0.2 eV or, if that minimum is no hop away, by a way no higher than its lowest hop. The film wasn't annealed about it. At −1 it's the ion N³⁻ at the chosen O's site, or within 2.5 Å of it. At 0 that N has one hole, and at +1 it's bonded to a neighbouring O, wherever the two then lie. A lone N with two holes, or one that is bonded to several O, wasn't searched. A single hole counts as trapped if two atoms have at least 0.45 of its spin in r²SCAN, by Hirshfeld's moments. r²SCAN tends to spread a hole, and to distort the film too little about it. It may find none where a hybrid would, and the hybrids' single points may bind one too weakly. That, or a missed form, would make the correlation energy U too low. A formation energy has the Fermi level at the same method's conduction edge, counts N from ½N₂ and O from ½O₂ at rest, and has Kumagai and Oba's correction for a charge's images. A level (q/q′) is the Fermi level at which those charges' lowest forms tie. Unless they say otherwise, levels are counted from the same method's conduction edge in the perfect cell, with its atoms at rest, so a positive one is in the band. The valence edge is that cell's highest filled level, and a level under it means that the holes would rather be in the band. Two charges' forms may lie at different places, and what is calculated from both then includes the energy of that move. A site that has no such form, as one that traps nothing, has no value. At 30 sites of ten such defects in three compositions, r²SCAN's search was repeated with up to twice the starts and other random shakes. Of their 55 forms, 51 kept their energy within 0.05 eV. The other four differed by 0.3 to 0.5 eV (20 to 35% of r²SCAN's mean gap), two each way, so a search can miss a lower form. In cells four times as large, relaxed again in r²SCAN at the lower cutoff and with no new search, 55 formation energies moved by 0.13 eV, and 39 levels by 0.12 (root mean squares; both about 9% of that gap). Those of charged added O, of two holes and of two trapped electrons moved by up to 0.5. At the same structures, 16 r²SCAN levels differed in VASP by 0.04 eV, and 47 formation energies by 0.08 (root mean squares; 3 and 6% of that gap). From each method's conduction edge, 27 two-electron levels of added O, and of N, F or Cl in an O's place, lay on average 0.60 eV higher in r²SCAN than in the RPA with G₀W₀'s edge, and 0.42 higher in HSE06 (20 and 14% of G₀W₀'s gap). DD-PBE0's and HISS's differed from the RPA's by 2 and 4% of it (root mean squares). No energy or level of this defect in an amorphous film was compared with a measurement, so those and their trends with composition are unchecked. In crystals, the enthalpies of making Zn₃N₂, GaN and InN from their metals' oxides and N₂, with O₂ given off, were compared with measured ones, at 298 K and with r²SCAN's harmonic modes. HSE06's were 8% too low (0.39 eV for each N; a root mean square), which misses our bar of 0.2 eV, DD-PBE0's 8%, r²SCAN's 6% and HISS's 3%. HSE06's changes between metals were off by 22% of the measured changes, within our bar of 50%. In crystalline ZnO, the (0/−1) level's depth under the conduction edge was compared with a measured optical threshold. HSE06's was 45% too shallow (0.95 eV), which misses our bar of 0.3 eV, r²SCAN's 72%, DD-PBE0's 30% and HISS's 27%, though a threshold can overstate a level's depth. There HSE06 puts most of the neutral form's hole on N, as is observed. The level's change between oxides is unchecked. HSE06's gap of amorphous InGaZnO₄ is 21% under measured ones, and DD-PBE0's and HISS's are 8 to 9% over."], "members": [{"member": "cell 1, site 74 (In2Zn)", "note": "Its own metals are In3Zn.", "r²SCAN": 4.61, "HSE06": 4.44, "DD-PBE0": 4.15, "HISS": 4.3}, {"member": "cell 1, site 97 (In2Zn)", "note": "Its own metals are In3Zn.", "r²SCAN": 4.25, "HSE06": 4.06, "DD-PBE0": 3.77, "HISS": 3.94, "HSE06, relaxed": 4.03}, {"member": "cell 2, site 135 (In4)", "r²SCAN": 4.35, "HSE06": 4.06, "DD-PBE0": 3.78, "HISS": 3.85, "HSE06, relaxed": 4.03}, {"member": "cell 2, site 93 (InZn3)", "note": "One of its forms is shallow in r²SCAN.", "r²SCAN": 4.51, "HSE06": 4.35, "DD-PBE0": 4.07, "HISS": 4.25, "HSE06, relaxed": 4.31}, {"member": "cell 3, site 123 (InZn3)", "r²SCAN": 4.3, "HSE06": 4.13, "DD-PBE0": 3.85, "HISS": 3.93, "HSE06, relaxed": 4.1}, {"member": "cell 3, site 139 (In3Zn)", "r²SCAN": 4.66, "HSE06": 4.43, "DD-PBE0": 4.15, "HISS": 4.24}, {"member": "cell 4, site 126 (In4)", "r²SCAN": 4.75, "HSE06": 4.52, "DD-PBE0": 4.24, "HISS": 4.37, "HSE06, relaxed": 4.49}, {"member": "cell 4, site 161 (InZn3)", "note": "One of its forms is shallow in r²SCAN.", "r²SCAN": 4.46, "HSE06": 4.31, "DD-PBE0": 4.03, "HISS": 4.15, "HSE06, relaxed": 4.28}, {"member": "cell 5, site 105 (InZn2)", "note": "Its own metals are InZn3.", "r²SCAN": 4.32, "HSE06": 4.14, "DD-PBE0": 3.86, "HISS": 3.92}, {"member": "cell 5, site 97 (In2Zn2)", "note": "One of its forms is shallow in r²SCAN.", "r²SCAN": 4.62, "HSE06": 4.39, "DD-PBE0": 4.11, "HISS": 4.16, "HSE06, relaxed": 4.34}, {"member": "cell 6, site 148 (In2Zn2)", "r²SCAN": 4.27, "HSE06": 4.01, "DD-PBE0": 3.73, "HISS": 3.8, "HSE06, relaxed": 3.96}, {"member": "cell 6, site 82 (In3)", "note": "Its own metals are In3Zn. ", "r²SCAN": 4.31, "HSE06": 4.13, "DD-PBE0": 3.84, "HISS": 4.03, "HSE06, relaxed": 4.1}, {"member": "cell 7, site 131 (In3Zn)", "r²SCAN": 4.29, "HSE06": 4.04, "DD-PBE0": 3.76, "HISS": 3.84, "HSE06, relaxed": 3.99}, {"member": "cell 7, site 147 (InZn2)", "note": "Its own metals are InZn3.", "r²SCAN": 4.34, "HSE06": 4.18, "DD-PBE0": 3.89, "HISS": 4.04}], "agreement": {"margin": 0.05, "all methods": {"on_each_member's_sign": {"agree": 14, "disagree": 0}, "on_each_pair's_order": {"agree": 58, "disagree": 2, "too_close_to_tell": 31}}, "HSE06 against r²SCAN": {"on_each_member's_sign": {"agree": 14, "disagree": 0}, "on_each_pair's_order": {"agree": 62, "disagree": 0, "too_close_to_tell": 29}, "mean_difference": -0.204, "mean_absolute_difference_as_percent_of_the_mean_size": 4.6, "mean_absolute_difference_in_changes_between_members_as_percent_of_their_mean_size": 26.6}, "DD-PBE0 against r²SCAN": {"on_each_member's_sign": {"agree": 14, "disagree": 0}, "on_each_pair's_order": {"agree": 62, "disagree": 0, "too_close_to_tell": 29}, "mean_difference": -0.486, "mean_absolute_difference_as_percent_of_the_mean_size": 11.0, "mean_absolute_difference_in_changes_between_members_as_percent_of_their_mean_size": 25.7}, "HISS against r²SCAN": {"on_each_member's_sign": {"agree": 14, "disagree": 0}, "on_each_pair's_order": {"agree": 58, "disagree": 2, "too_close_to_tell": 31}, "mean_difference": -0.373, "mean_absolute_difference_as_percent_of_the_mean_size": 8.4, "mean_absolute_difference_in_changes_between_members_as_percent_of_their_mean_size": 48.7}, "HSE06, relaxed against r²SCAN": {"on_each_member's_sign": {"agree": 10, "disagree": 0}, "on_each_pair's_order": {"agree": 30, "disagree": 0, "too_close_to_tell": 15}, "mean_difference": -0.248, "mean_absolute_difference_as_percent_of_the_mean_size": 5.6, "mean_absolute_difference_in_changes_between_members_as_percent_of_their_mean_size": 32.4}}}, {"quantity": "the energy of filling the same site's vacancy from ½N₂, from charge 0 to −1, with electrons at the conduction edge, in eV", "methods_and_checks": ["Plane-wave PAW DFT in our DFT code, in periodic amorphous cells of about 72 metal atoms that a learned potential quenched and r²SCAN relaxed. r²SCAN found the structures, and the hybrids are single points there. DD-PBE0 has 1/ε∞ of exact exchange, and HISS is a double range-separated hybrid. Each site is an O that was chosen at random, apart from its cell's others. \"HSE06, relaxed\" is no single point, but has each structure converged again in HSE06. At each charge DFT relaxed starting structures about the site. Where a first round of those gave a form of the wanted sort, with an even number of electrons, a learned potential proposed more. The lowest form of that sort was taken, which needn't be the lowest in the cell. Where hops were searched, it then settled, step by step, into any lower minimum that it reaches with its charge kept, either over less than 0.2 eV or, if that minimum is no hop away, by a way no higher than its lowest hop. The film wasn't annealed about it. At −1 it's the ion N³⁻ at the chosen O's site, or within 2.5 Å of it. At 0 that N has one hole, and at +1 it's bonded to a neighbouring O, wherever the two then lie. A lone N with two holes, or one that is bonded to several O, wasn't searched. A single hole counts as trapped if two atoms have at least 0.45 of its spin in r²SCAN, by Hirshfeld's moments. r²SCAN tends to spread a hole, and to distort the film too little about it. It may find none where a hybrid would, and the hybrids' single points may bind one too weakly. That, or a missed form, would make the correlation energy U too low. A formation energy has the Fermi level at the same method's conduction edge, counts N from ½N₂ and O from ½O₂ at rest, and has Kumagai and Oba's correction for a charge's images. A level (q/q′) is the Fermi level at which those charges' lowest forms tie. Unless they say otherwise, levels are counted from the same method's conduction edge in the perfect cell, with its atoms at rest, so a positive one is in the band. The valence edge is that cell's highest filled level, and a level under it means that the holes would rather be in the band. Two charges' forms may lie at different places, and what is calculated from both then includes the energy of that move. A site that has no such form, as one that traps nothing, has no value. At 30 sites of ten such defects in three compositions, r²SCAN's search was repeated with up to twice the starts and other random shakes. Of their 55 forms, 51 kept their energy within 0.05 eV. The other four differed by 0.3 to 0.5 eV (20 to 35% of r²SCAN's mean gap), two each way, so a search can miss a lower form. In cells four times as large, relaxed again in r²SCAN at the lower cutoff and with no new search, 55 formation energies moved by 0.13 eV, and 39 levels by 0.12 (root mean squares; both about 9% of that gap). Those of charged added O, of two holes and of two trapped electrons moved by up to 0.5. At the same structures, 16 r²SCAN levels differed in VASP by 0.04 eV, and 47 formation energies by 0.08 (root mean squares; 3 and 6% of that gap). From each method's conduction edge, 27 two-electron levels of added O, and of N, F or Cl in an O's place, lay on average 0.60 eV higher in r²SCAN than in the RPA with G₀W₀'s edge, and 0.42 higher in HSE06 (20 and 14% of G₀W₀'s gap). DD-PBE0's and HISS's differed from the RPA's by 2 and 4% of it (root mean squares). No energy or level of this defect in an amorphous film was compared with a measurement, so those and their trends with composition are unchecked. In crystals, the enthalpies of making Zn₃N₂, GaN and InN from their metals' oxides and N₂, with O₂ given off, were compared with measured ones, at 298 K and with r²SCAN's harmonic modes. HSE06's were 8% too low (0.39 eV for each N; a root mean square), which misses our bar of 0.2 eV, DD-PBE0's 8%, r²SCAN's 6% and HISS's 3%. HSE06's changes between metals were off by 22% of the measured changes, within our bar of 50%. In crystalline ZnO, the (0/−1) level's depth under the conduction edge was compared with a measured optical threshold. HSE06's was 45% too shallow (0.95 eV), which misses our bar of 0.3 eV, r²SCAN's 72%, DD-PBE0's 30% and HISS's 27%, though a threshold can overstate a level's depth. There HSE06 puts most of the neutral form's hole on N, as is observed. The level's change between oxides is unchecked. HSE06's gap of amorphous InGaZnO₄ is 21% under measured ones, and DD-PBE0's and HISS's are 8 to 9% over."], "members": [{"member": "cell 1, site 74 (In2Zn)", "r²SCAN": 1.44, "HSE06": 1.4, "DD-PBE0": 1.1, "HISS": 0.78}, {"member": "cell 1, site 97 (In2Zn)", "r²SCAN": 0.81, "HSE06": 1.0, "DD-PBE0": 0.7, "HISS": 0.52, "HSE06, relaxed": 0.96}, {"member": "cell 2, site 135 (In4)", "note": "The bare vacancy is shallow in r²SCAN.", "r²SCAN": 0.9, "HSE06": 0.79, "DD-PBE0": 0.46, "HISS": -0.1, "HSE06, relaxed": 0.78}, {"member": "cell 2, site 93 (InZn3)", "r²SCAN": 1.4, "HSE06": 1.47, "DD-PBE0": 1.18, "HISS": 0.94, "HSE06, relaxed": 1.43}, {"member": "cell 3, site 123 (InZn3)", "r²SCAN": 0.41, "HSE06": 0.39, "DD-PBE0": 0.1, "HISS": -0.28, "HSE06, relaxed": 0.37}, {"member": "cell 4, site 161 (InZn3)", "note": "The bare vacancy is shallow in r²SCAN.", "r²SCAN": 1.07, "HSE06": 1.16, "DD-PBE0": 0.85, "HISS": 0.49, "HSE06, relaxed": 1.16}, {"member": "cell 5, site 105 (InZn2)", "r²SCAN": 1.6, "HSE06": 1.62, "DD-PBE0": 1.33, "HISS": 1.06}, {"member": "cell 5, site 97 (In2Zn2)", "r²SCAN": 1.16, "HSE06": 1.17, "DD-PBE0": 0.86, "HISS": 0.4, "HSE06, relaxed": 1.12}, {"member": "cell 6, site 148 (In2Zn2)", "r²SCAN": 0.78, "HSE06": 0.76, "DD-PBE0": 0.46, "HISS": 0.09, "HSE06, relaxed": 0.7}, {"member": "cell 7, site 131 (In3Zn)", "r²SCAN": 0.93, "HSE06": 0.88, "DD-PBE0": 0.59, "HISS": 0.17, "HSE06, relaxed": 0.84}, {"member": "cell 7, site 147 (InZn2)", "r²SCAN": 1.03, "HSE06": 1.04, "DD-PBE0": 0.75, "HISS": 0.5}], "agreement": {"margin": 0.05, "all methods": {"on_each_member's_sign": {"agree": 9, "disagree": 2}, "on_each_pair's_order": {"agree": 43, "disagree": 6, "too_close_to_tell": 6}}, "HSE06 against r²SCAN": {"on_each_member's_sign": {"agree": 11, "disagree": 0}, "on_each_pair's_order": {"agree": 46, "disagree": 2, "too_close_to_tell": 7}, "mean_difference": 0.0136, "mean_absolute_difference_as_percent_of_the_mean_size": 5.5, "mean_absolute_difference_in_changes_between_members_as_percent_of_their_mean_size": 22.7}, "DD-PBE0 against r²SCAN": {"on_each_member's_sign": {"agree": 11, "disagree": 0}, "on_each_pair's_order": {"agree": 46, "disagree": 2, "too_close_to_tell": 7}, "mean_difference": -0.286, "mean_absolute_difference_as_percent_of_the_mean_size": 27.3, "mean_absolute_difference_in_changes_between_members_as_percent_of_their_mean_size": 23.8}, "HISS against r²SCAN": {"on_each_member's_sign": {"agree": 9, "disagree": 2}, "on_each_pair's_order": {"agree": 43, "disagree": 6, "too_close_to_tell": 6}, "mean_difference": -0.633, "mean_absolute_difference_as_percent_of_the_mean_size": 60.4, "mean_absolute_difference_in_changes_between_members_as_percent_of_their_mean_size": 53.1}, "HSE06, relaxed against r²SCAN": {"on_each_member's_sign": {"agree": 8, "disagree": 0}, "on_each_pair's_order": {"agree": 23, "disagree": 2, "too_close_to_tell": 3}, "mean_difference": -0.0125, "mean_absolute_difference_as_percent_of_the_mean_size": 8.6, "mean_absolute_difference_in_changes_between_members_as_percent_of_their_mean_size": 32.4}}}, {"quantity": "the energy of filling the same site's vacancy from ½N₂, from charge +2 to −1, with electrons at the conduction edge, in eV", "methods_and_checks": ["Plane-wave PAW DFT in our DFT code, in periodic amorphous cells of about 72 metal atoms that a learned potential quenched and r²SCAN relaxed. r²SCAN found the structures, and the hybrids are single points there. DD-PBE0 has 1/ε∞ of exact exchange, and HISS is a double range-separated hybrid. Each site is an O that was chosen at random, apart from its cell's others. \"HSE06, relaxed\" is no single point, but has each structure converged again in HSE06. At each charge DFT relaxed starting structures about the site. Where a first round of those gave a form of the wanted sort, with an even number of electrons, a learned potential proposed more. The lowest form of that sort was taken, which needn't be the lowest in the cell. Where hops were searched, it then settled, step by step, into any lower minimum that it reaches with its charge kept, either over less than 0.2 eV or, if that minimum is no hop away, by a way no higher than its lowest hop. The film wasn't annealed about it. At −1 it's the ion N³⁻ at the chosen O's site, or within 2.5 Å of it. At 0 that N has one hole, and at +1 it's bonded to a neighbouring O, wherever the two then lie. A lone N with two holes, or one that is bonded to several O, wasn't searched. A single hole counts as trapped if two atoms have at least 0.45 of its spin in r²SCAN, by Hirshfeld's moments. r²SCAN tends to spread a hole, and to distort the film too little about it. It may find none where a hybrid would, and the hybrids' single points may bind one too weakly. That, or a missed form, would make the correlation energy U too low. A formation energy has the Fermi level at the same method's conduction edge, counts N from ½N₂ and O from ½O₂ at rest, and has Kumagai and Oba's correction for a charge's images. A level (q/q′) is the Fermi level at which those charges' lowest forms tie. Unless they say otherwise, levels are counted from the same method's conduction edge in the perfect cell, with its atoms at rest, so a positive one is in the band. The valence edge is that cell's highest filled level, and a level under it means that the holes would rather be in the band. Two charges' forms may lie at different places, and what is calculated from both then includes the energy of that move. A site that has no such form, as one that traps nothing, has no value. At 30 sites of ten such defects in three compositions, r²SCAN's search was repeated with up to twice the starts and other random shakes. Of their 55 forms, 51 kept their energy within 0.05 eV. The other four differed by 0.3 to 0.5 eV (20 to 35% of r²SCAN's mean gap), two each way, so a search can miss a lower form. In cells four times as large, relaxed again in r²SCAN at the lower cutoff and with no new search, 55 formation energies moved by 0.13 eV, and 39 levels by 0.12 (root mean squares; both about 9% of that gap). Those of charged added O, of two holes and of two trapped electrons moved by up to 0.5. At the same structures, 16 r²SCAN levels differed in VASP by 0.04 eV, and 47 formation energies by 0.08 (root mean squares; 3 and 6% of that gap). From each method's conduction edge, 27 two-electron levels of added O, and of N, F or Cl in an O's place, lay on average 0.60 eV higher in r²SCAN than in the RPA with G₀W₀'s edge, and 0.42 higher in HSE06 (20 and 14% of G₀W₀'s gap). DD-PBE0's and HISS's differed from the RPA's by 2 and 4% of it (root mean squares). No energy or level of this defect in an amorphous film was compared with a measurement, so those and their trends with composition are unchecked. In crystals, the enthalpies of making Zn₃N₂, GaN and InN from their metals' oxides and N₂, with O₂ given off, were compared with measured ones, at 298 K and with r²SCAN's harmonic modes. HSE06's were 8% too low (0.39 eV for each N; a root mean square), which misses our bar of 0.2 eV, DD-PBE0's 8%, r²SCAN's 6% and HISS's 3%. HSE06's changes between metals were off by 22% of the measured changes, within our bar of 50%. In crystalline ZnO, the (0/−1) level's depth under the conduction edge was compared with a measured optical threshold. HSE06's was 45% too shallow (0.95 eV), which misses our bar of 0.3 eV, r²SCAN's 72%, DD-PBE0's 30% and HISS's 27%, though a threshold can overstate a level's depth. There HSE06 puts most of the neutral form's hole on N, as is observed. The level's change between oxides is unchecked. HSE06's gap of amorphous InGaZnO₄ is 21% under measured ones, and DD-PBE0's and HISS's are 8 to 9% over."], "members": [{"member": "cell 1, site 74 (In2Zn)", "r²SCAN": 1.87, "HSE06": 1.63, "DD-PBE0": 0.74, "HISS": 0.58}, {"member": "cell 1, site 97 (In2Zn)", "r²SCAN": 1.31, "HSE06": 1.06, "DD-PBE0": 0.16, "HISS": -0.06, "HSE06, relaxed": 0.93}, {"member": "cell 2, site 135 (In4)", "r²SCAN": 1.87, "HSE06": 1.43, "DD-PBE0": 0.55, "HISS": 0.17, "HSE06, relaxed": 1.3}, {"member": "cell 2, site 93 (InZn3)", "r²SCAN": 2.15, "HSE06": 1.9, "DD-PBE0": 1.01, "HISS": 0.8, "HSE06, relaxed": 1.78}, {"member": "cell 3, site 123 (InZn3)", "r²SCAN": 1.62, "HSE06": 1.33, "DD-PBE0": 0.44, "HISS": 0.08, "HSE06, relaxed": 1.25}, {"member": "cell 3, site 139 (In3Zn)", "r²SCAN": 1.84, "HSE06": 1.54, "DD-PBE0": 0.65, "HISS": 0.33}, {"member": "cell 4, site 126 (In4)", "r²SCAN": 2.5, "HSE06": 2.12, "DD-PBE0": 1.23, "HISS": 0.79}, {"member": "cell 4, site 161 (InZn3)", "r²SCAN": 2.17, "HSE06": 2.0, "DD-PBE0": 1.11, "HISS": 0.92, "HSE06, relaxed": 1.94}, {"member": "cell 5, site 105 (InZn2)", "r²SCAN": 1.89, "HSE06": 1.44, "DD-PBE0": 0.55, "HISS": 0.03}, {"member": "cell 5, site 97 (In2Zn2)", "r²SCAN": 2.37, "HSE06": 1.94, "DD-PBE0": 1.05, "HISS": 0.47, "HSE06, relaxed": 1.79}, {"member": "cell 6, site 148 (In2Zn2)", "r²SCAN": 1.13, "HSE06": 0.63, "DD-PBE0": -0.26, "HISS": -0.78, "HSE06, relaxed": 0.52}, {"member": "cell 7, site 131 (In3Zn)", "r²SCAN": 1.25, "HSE06": 0.91, "DD-PBE0": 0.01, "HISS": -0.45, "HSE06, relaxed": 0.84}, {"member": "cell 7, site 147 (InZn2)", "r²SCAN": 0.64, "HSE06": 0.22, "DD-PBE0": -0.67, "HISS": -1.21}], "agreement": {"margin": 0.05, "all methods": {"on_each_member's_sign": {"agree": 8, "disagree": 4, "too_close_to_tell": 1}, "on_each_pair's_order": {"agree": 64, "disagree": 4, "too_close_to_tell": 10}}, "HSE06 against r²SCAN": {"on_each_member's_sign": {"agree": 13, "disagree": 0}, "on_each_pair's_order": {"agree": 69, "disagree": 1, "too_close_to_tell": 8}, "mean_difference": -0.343, "mean_absolute_difference_as_percent_of_the_mean_size": 19.7, "mean_absolute_difference_in_changes_between_members_as_percent_of_their_mean_size": 19.4}, "DD-PBE0 against r²SCAN": {"on_each_member's_sign": {"agree": 10, "disagree": 2, "too_close_to_tell": 1}, "on_each_pair's_order": {"agree": 69, "disagree": 1, "too_close_to_tell": 8}, "mean_difference": -1.23, "mean_absolute_difference_as_percent_of_the_mean_size": 70.9, "mean_absolute_difference_in_changes_between_members_as_percent_of_their_mean_size": 19.1}, "HISS against r²SCAN": {"on_each_member's_sign": {"agree": 8, "disagree": 4, "too_close_to_tell": 1}, "on_each_pair's_order": {"agree": 65, "disagree": 4, "too_close_to_tell": 9}, "mean_difference": -1.61, "mean_absolute_difference_as_percent_of_the_mean_size": 92.6, "mean_absolute_difference_in_changes_between_members_as_percent_of_their_mean_size": 45.8}, "HSE06, relaxed against r²SCAN": {"on_each_member's_sign": {"agree": 8, "disagree": 0}, "on_each_pair's_order": {"agree": 24, "disagree": 1, "too_close_to_tell": 3}, "mean_difference": -0.44, "mean_absolute_difference_as_percent_of_the_mean_size": 25.4, "mean_absolute_difference_in_changes_between_members_as_percent_of_their_mean_size": 27.0}}}]}